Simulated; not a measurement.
{"series": "Added H atoms in amorphous In–Ga–Zn oxides with In:Ga = 1:1", "what_changes": "Zn's share of the cations, and the rate of cooling where the members' names differ in it", "about": "These values are gathered from the members' own records, and the series may have further members that aren't given here. A pair of members is compared in the methods that have both. The methods disagree on it if two put it in opposite orders, each by more than any stated margin, and it's otherwise too close to tell if one is within that margin. Signs are counted likewise. A percentage is null where the mean size is within the margin. Agreement between methods doesn't show that they're right.", "quantities": [{"quantity": "the share of sites that aren't at charge +1 with the Fermi level at the conduction edge, before any hop, in %", "methods_and_checks": ["Plane-wave PAW DFT, in periodic amorphous cells of about 72 metal atoms that a learned potential quenched and r²SCAN relaxed. r²SCAN found the structures, and the hybrids are single points there. DD-PBE0 has 1/ε∞ of exact exchange, and HISS is a double range-separated hybrid. \"HSE06, relaxed\" is no single point, but has each structure converged again in HSE06. At each charge DFT relaxed starting structures about the site, and for a full shell that stayed there a learned potential proposed more. The lowest form at the site was taken, which needn't be the lowest in the cell. Where hops were searched, it then settled, step by step, into any lower minimum that it reaches with its electrons kept, either over less than 0.2 eV or, if that minimum is no hop away, by a way no higher than its lowest hop. Values are for the settled form unless they say otherwise. H was searched throughout one sphere, of radius 3.5 Å about an O, so its forms lie at different places. At +1 it's a hydroxyl. At −1 it was searched as H⁻ on metal, and separately as a hydroxyl beside two electrons that metals trap within 4.2 Å of the H, and a level takes the lower of those in each method unless it says otherwise. That second search mostly began by drawing two metals together as the O between them made way. It had no learned potential, hops or settling, so how fast its form arises is unknown, and charge 0 wasn't started from it. A formation energy has the Fermi level at the conduction edge, counts O from ½O₂ and H from ½H₂ at rest, and has Kumagai and Oba's correction for a charge's images. A level (q/q′) is the Fermi level at which those charges tie. Levels are counted from the same method's conduction edge in the perfect cell, with its atoms at rest, so a negative one is in the gap and a positive one in the band. A site that traps nothing in r²SCAN counts as a donor in the hybrids too, in which no search was made. From each method's conduction edge, 29 levels lay on average 0.57 eV higher in r²SCAN than in the RPA with G₀W₀'s edge, and 0.40 higher in HSE06 (19 and 14% of G₀W₀'s gap). DD-PBE0's and HISS's differed from the RPA's by 2 and 5% of it (root mean squares), though their gaps are 17% wider. In a larger sample r²SCAN's offset from the RPA was about 60% greater in Ga₂O₃ than in In-rich films, and HSE06's 35% (from seven and eight levels), so both probably understate a fall in levels with Ga. Shallow forms may ionise in a larger cell, and are commonest in films with little Ga. We found no measured thermodynamic level or formation energy of this defect in an amorphous film, so those and their trends with composition are unchecked. r²SCAN and HSE06 make H a shallow donor in crystalline ZnO, In₂O₃ and β-Ga₂O₃, as H or muonium is observed to be, while DD-PBE0 and HISS put its (+1/−1) level 0.3 eV under β-Ga₂O₃'s conduction edge. In dense amorphous InGaZnO₄ each method makes the lowest H⁺ stabler than the lowest H⁻ up to the conduction edge, in all eight cells, and in HSE06 no neutral atom was stable at any of 58 sites, as measured carriers and muons imply. A hydroxyl beside two trapped electrons, which was searched after that check, is stabler than the cell's lowest H⁺ at the edge in one of them in DD-PBE0 and HISS, and in none in r²SCAN or HSE06. With no bar set, H⁻'s filled level there (at the 50 or so sites where it stood out from the valence band) was on average 27% shallower in HSE06 than a measured state that grows with H but may be OH's, and 3 to 6% deeper in HISS and DD-PBE0. Five of hydrogen's harmonic wavenumbers in crystalline ZnO and In₂O₃ were 5.3% from measured ones in r²SCAN (root mean square, with the stretches' anharmonicity taken out), which just misses our bar of 5%. HSE06's gap of amorphous InGaZnO₄ is 21% under measured ones, and DD-PBE0's and HISS's are 8 to 9% over."], "members": [{"member": "In:Ga:Zn = 1:1:0, cooled at 10 K/ps", "note": "Of 32 sites.", "r²SCAN": 0.0, "HSE06": 0.0, "DD-PBE0": 6.0, "HISS": 3.0}, {"member": "In:Ga:Zn = 2:2:1, cooled at 10 K/ps", "note": "Of 32 sites.", "r²SCAN": 0.0, "HSE06": 0.0, "DD-PBE0": 16.0, "HISS": 12.0}, {"member": "In:Ga:Zn = 1:1:1, cooled at 10 K/ps", "note": "Of 64 sites.", "r²SCAN": 0.0, "HSE06": 0.0, "DD-PBE0": 11.0, "HISS": 6.0}, {"member": "In:Ga:Zn = 1:1:2, cooled at 30 K/ps", "note": "Of 32 sites.", "r²SCAN": 0.0, "HSE06": 0.0, "DD-PBE0": 22.0, "HISS": 9.0}, {"member": "In:Ga:Zn = 1:1:4, cooled at 10 K/ps", "note": "Of 24 sites.", "r²SCAN": 0.0, "HSE06": 4.0, "DD-PBE0": 12.0, "HISS": 12.0}], "agreement": {"margin": 14.0, "all methods": {"on_each_member's_sign": {"agree": 0, "disagree": 0, "too_close_to_tell": 5}, "on_each_pair's_order": {"agree": 0, "disagree": 0, "too_close_to_tell": 10}}, "HSE06 against r²SCAN": {"on_each_member's_sign": {"agree": 0, "disagree": 0, "too_close_to_tell": 5}, "on_each_pair's_order": {"agree": 0, "disagree": 0, "too_close_to_tell": 10}, "mean_difference": 0.8, "mean_absolute_difference_as_percent_of_the_mean_size": null, "mean_absolute_difference_in_changes_between_members_as_percent_of_their_mean_size": null}, "DD-PBE0 against r²SCAN": {"on_each_member's_sign": {"agree": 0, "disagree": 0, "too_close_to_tell": 5}, "on_each_pair's_order": {"agree": 0, "disagree": 0, "too_close_to_tell": 10}, "mean_difference": 13.4, "mean_absolute_difference_as_percent_of_the_mean_size": null, "mean_absolute_difference_in_changes_between_members_as_percent_of_their_mean_size": null}, "HISS against r²SCAN": {"on_each_member's_sign": {"agree": 0, "disagree": 0, "too_close_to_tell": 5}, "on_each_pair's_order": {"agree": 0, "disagree": 0, "too_close_to_tell": 10}, "mean_difference": 8.4, "mean_absolute_difference_as_percent_of_the_mean_size": null, "mean_absolute_difference_in_changes_between_members_as_percent_of_their_mean_size": null}}}, {"quantity": "the mean over sites of the level (+1/−1) from the conduction edge, in eV", "methods_and_checks": ["Plane-wave PAW DFT, in periodic amorphous cells of about 72 metal atoms that a learned potential quenched and r²SCAN relaxed. r²SCAN found the structures, and the hybrids are single points there. DD-PBE0 has 1/ε∞ of exact exchange, and HISS is a double range-separated hybrid. \"HSE06, relaxed\" is no single point, but has each structure converged again in HSE06. At each charge DFT relaxed starting structures about the site, and for a full shell that stayed there a learned potential proposed more. The lowest form at the site was taken, which needn't be the lowest in the cell. Where hops were searched, it then settled, step by step, into any lower minimum that it reaches with its electrons kept, either over less than 0.2 eV or, if that minimum is no hop away, by a way no higher than its lowest hop. Values are for the settled form unless they say otherwise. H was searched throughout one sphere, of radius 3.5 Å about an O, so its forms lie at different places. At +1 it's a hydroxyl. At −1 it was searched as H⁻ on metal, and separately as a hydroxyl beside two electrons that metals trap within 4.2 Å of the H, and a level takes the lower of those in each method unless it says otherwise. That second search mostly began by drawing two metals together as the O between them made way. It had no learned potential, hops or settling, so how fast its form arises is unknown, and charge 0 wasn't started from it. A formation energy has the Fermi level at the conduction edge, counts O from ½O₂ and H from ½H₂ at rest, and has Kumagai and Oba's correction for a charge's images. A level (q/q′) is the Fermi level at which those charges tie. Levels are counted from the same method's conduction edge in the perfect cell, with its atoms at rest, so a negative one is in the gap and a positive one in the band. A site that has no such form, as one that traps nothing, has no value. Two sites of a cell that give the same values, as where they lead to one form, count once. The methods share their sites, so they can agree on a difference that is only the sites' scatter, and the margin is only about one standard error of a difference. From each method's conduction edge, 29 levels lay on average 0.57 eV higher in r²SCAN than in the RPA with G₀W₀'s edge, and 0.40 higher in HSE06 (19 and 14% of G₀W₀'s gap). DD-PBE0's and HISS's differed from the RPA's by 2 and 5% of it (root mean squares), though their gaps are 17% wider. In a larger sample r²SCAN's offset from the RPA was about 60% greater in Ga₂O₃ than in In-rich films, and HSE06's 35% (from seven and eight levels), so both probably understate a fall in levels with Ga. Shallow forms may ionise in a larger cell, and are commonest in films with little Ga. We found no measured thermodynamic level or formation energy of this defect in an amorphous film, so those and their trends with composition are unchecked. r²SCAN and HSE06 make H a shallow donor in crystalline ZnO, In₂O₃ and β-Ga₂O₃, as H or muonium is observed to be, while DD-PBE0 and HISS put its (+1/−1) level 0.3 eV under β-Ga₂O₃'s conduction edge. In dense amorphous InGaZnO₄ each method makes the lowest H⁺ stabler than the lowest H⁻ up to the conduction edge, in all eight cells, and in HSE06 no neutral atom was stable at any of 58 sites, as measured carriers and muons imply. A hydroxyl beside two trapped electrons, which was searched after that check, is stabler than the cell's lowest H⁺ at the edge in one of them in DD-PBE0 and HISS, and in none in r²SCAN or HSE06. With no bar set, H⁻'s filled level there (at the 50 or so sites where it stood out from the valence band) was on average 27% shallower in HSE06 than a measured state that grows with H but may be OH's, and 3 to 6% deeper in HISS and DD-PBE0. Five of hydrogen's harmonic wavenumbers in crystalline ZnO and In₂O₃ were 5.3% from measured ones in r²SCAN (root mean square, with the stretches' anharmonicity taken out), which just misses our bar of 5%. HSE06's gap of amorphous InGaZnO₄ is 21% under measured ones, and DD-PBE0's and HISS's are 8 to 9% over."], "members": [{"member": "In:Ga:Zn = 1:1:0, cooled at 10 K/ps", "note": "Over 30 of 32 sites, with a standard error of about 0.03. At 9 of those 30 sites it rests on a form that is shallow in r²SCAN, with a filled level over the conduction edge or within 0.3 eV of it, and half or more of such forms ionised in a larger cell.", "r²SCAN": 0.9, "HSE06": 0.74, "DD-PBE0": 0.36, "HISS": 0.45, "HSE06, relaxed": 0.7}, {"member": "In:Ga:Zn = 2:2:1, cooled at 10 K/ps", "note": "Over 30 of 32 sites, with a standard error of about 0.04. At 8 of those 30 sites it rests on a form that is shallow in r²SCAN, with a filled level over the conduction edge or within 0.3 eV of it, and half or more of such forms ionised in a larger cell.", "r²SCAN": 0.83, "HSE06": 0.64, "DD-PBE0": 0.25, "HISS": 0.36, "HSE06, relaxed": 0.6}, {"member": "In:Ga:Zn = 1:1:1, cooled at 10 K/ps", "note": "Over 62 of 64 sites, with a standard error of about 0.03. At 23 of those 62 sites it rests on a form that is shallow in r²SCAN, with a filled level over the conduction edge or within 0.3 eV of it, and half or more of such forms ionised in a larger cell.", "r²SCAN": 0.87, "HSE06": 0.68, "DD-PBE0": 0.29, "HISS": 0.39, "HSE06, relaxed": 0.64}, {"member": "In:Ga:Zn = 1:1:2, cooled at 30 K/ps", "note": "Over 31 of 32 sites, with a standard error of about 0.05. At 14 of those 31 sites it rests on a form that is shallow in r²SCAN, with a filled level over the conduction edge or within 0.3 eV of it, and half or more of such forms ionised in a larger cell.", "r²SCAN": 0.82, "HSE06": 0.63, "DD-PBE0": 0.23, "HISS": 0.36, "HSE06, relaxed": 0.59}, {"member": "In:Ga:Zn = 1:1:4, cooled at 10 K/ps", "note": "Over 24 of 24 sites, with a standard error of about 0.04. At 14 of those 24 sites it rests on a form that is shallow in r²SCAN, with a filled level over the conduction edge or within 0.3 eV of it, and half or more of such forms ionised in a larger cell.", "r²SCAN": 0.81, "HSE06": 0.6, "DD-PBE0": 0.22, "HISS": 0.29, "HSE06, relaxed": 0.57}], "agreement": {"margin": 0.06, "all methods": {"on_each_member's_sign": {"agree": 5, "disagree": 0}, "on_each_pair's_order": {"agree": 3, "disagree": 0, "too_close_to_tell": 7}}, "HSE06 against r²SCAN": {"on_each_member's_sign": {"agree": 5, "disagree": 0}, "on_each_pair's_order": {"agree": 3, "disagree": 0, "too_close_to_tell": 7}, "mean_difference": -0.188, "mean_absolute_difference_as_percent_of_the_mean_size": 22.2, "mean_absolute_difference_in_changes_between_members_as_percent_of_their_mean_size": null}, "DD-PBE0 against r²SCAN": {"on_each_member's_sign": {"agree": 5, "disagree": 0}, "on_each_pair's_order": {"agree": 3, "disagree": 0, "too_close_to_tell": 7}, "mean_difference": -0.576, "mean_absolute_difference_as_percent_of_the_mean_size": 68.1, "mean_absolute_difference_in_changes_between_members_as_percent_of_their_mean_size": null}, "HISS against r²SCAN": {"on_each_member's_sign": {"agree": 5, "disagree": 0}, "on_each_pair's_order": {"agree": 3, "disagree": 0, "too_close_to_tell": 7}, "mean_difference": -0.476, "mean_absolute_difference_as_percent_of_the_mean_size": 56.3, "mean_absolute_difference_in_changes_between_members_as_percent_of_their_mean_size": null}, "HSE06, relaxed against r²SCAN": {"on_each_member's_sign": {"agree": 5, "disagree": 0}, "on_each_pair's_order": {"agree": 3, "disagree": 0, "too_close_to_tell": 7}, "mean_difference": -0.226, "mean_absolute_difference_as_percent_of_the_mean_size": 26.7, "mean_absolute_difference_in_changes_between_members_as_percent_of_their_mean_size": null}}}, {"quantity": "the mean over sites of the level (+1/−1) from the conduction edge once each charge has made the most downhill of its lowest few hops, if any, in eV", "methods_and_checks": ["Plane-wave PAW DFT, in periodic amorphous cells of about 72 metal atoms that a learned potential quenched and r²SCAN relaxed. r²SCAN found the structures, and the hybrids are single points there. DD-PBE0 has 1/ε∞ of exact exchange, and HISS is a double range-separated hybrid. \"HSE06, relaxed\" is no single point, but has each structure converged again in HSE06. At each charge DFT relaxed starting structures about the site, and for a full shell that stayed there a learned potential proposed more. The lowest form at the site was taken, which needn't be the lowest in the cell. Where hops were searched, it then settled, step by step, into any lower minimum that it reaches with its electrons kept, either over less than 0.2 eV or, if that minimum is no hop away, by a way no higher than its lowest hop. Values are for the settled form unless they say otherwise. H was searched throughout one sphere, of radius 3.5 Å about an O, so its forms lie at different places. At +1 it's a hydroxyl. At −1 it was searched as H⁻ on metal, and separately as a hydroxyl beside two electrons that metals trap within 4.2 Å of the H, and a level takes the lower of those in each method unless it says otherwise. That second search mostly began by drawing two metals together as the O between them made way. It had no learned potential, hops or settling, so how fast its form arises is unknown, and charge 0 wasn't started from it. A formation energy has the Fermi level at the conduction edge, counts O from ½O₂ and H from ½H₂ at rest, and has Kumagai and Oba's correction for a charge's images. A level (q/q′) is the Fermi level at which those charges tie. Levels are counted from the same method's conduction edge in the perfect cell, with its atoms at rest, so a negative one is in the gap and a positive one in the band. A site that has no such form, as one that traps nothing, has no value. Two sites of a cell that give the same values, as where they lead to one form, count once. The methods share their sites, so they can agree on a difference that is only the sites' scatter, and the margin is only about one standard error of a difference. From each method's conduction edge, 29 levels lay on average 0.57 eV higher in r²SCAN than in the RPA with G₀W₀'s edge, and 0.40 higher in HSE06 (19 and 14% of G₀W₀'s gap). DD-PBE0's and HISS's differed from the RPA's by 2 and 5% of it (root mean squares), though their gaps are 17% wider. In a larger sample r²SCAN's offset from the RPA was about 60% greater in Ga₂O₃ than in In-rich films, and HSE06's 35% (from seven and eight levels), so both probably understate a fall in levels with Ga. Shallow forms may ionise in a larger cell, and are commonest in films with little Ga. We found no measured thermodynamic level or formation energy of this defect in an amorphous film, so those and their trends with composition are unchecked. r²SCAN and HSE06 make H a shallow donor in crystalline ZnO, In₂O₃ and β-Ga₂O₃, as H or muonium is observed to be, while DD-PBE0 and HISS put its (+1/−1) level 0.3 eV under β-Ga₂O₃'s conduction edge. In dense amorphous InGaZnO₄ each method makes the lowest H⁺ stabler than the lowest H⁻ up to the conduction edge, in all eight cells, and in HSE06 no neutral atom was stable at any of 58 sites, as measured carriers and muons imply. A hydroxyl beside two trapped electrons, which was searched after that check, is stabler than the cell's lowest H⁺ at the edge in one of them in DD-PBE0 and HISS, and in none in r²SCAN or HSE06. With no bar set, H⁻'s filled level there (at the 50 or so sites where it stood out from the valence band) was on average 27% shallower in HSE06 than a measured state that grows with H but may be OH's, and 3 to 6% deeper in HISS and DD-PBE0. Five of hydrogen's harmonic wavenumbers in crystalline ZnO and In₂O₃ were 5.3% from measured ones in r²SCAN (root mean square, with the stretches' anharmonicity taken out), which just misses our bar of 5%. HSE06's gap of amorphous InGaZnO₄ is 21% under measured ones, and DD-PBE0's and HISS's are 8 to 9% over."], "members": [{"member": "In:Ga:Zn = 1:1:0, cooled at 10 K/ps", "note": "Over 30 of 32 sites, with a standard error of about 0.03. At 9 of those 30 sites it rests on a form that is shallow in r²SCAN, with a filled level over the conduction edge or within 0.3 eV of it, and half or more of such forms ionised in a larger cell.", "r²SCAN": 0.9, "HSE06": 0.74, "DD-PBE0": 0.35, "HISS": 0.45, "HSE06, relaxed": 0.7}, {"member": "In:Ga:Zn = 2:2:1, cooled at 10 K/ps", "note": "Over 30 of 32 sites, with a standard error of about 0.04. At 8 of those 30 sites it rests on a form that is shallow in r²SCAN, with a filled level over the conduction edge or within 0.3 eV of it, and half or more of such forms ionised in a larger cell.", "r²SCAN": 0.84, "HSE06": 0.65, "DD-PBE0": 0.25, "HISS": 0.36, "HSE06, relaxed": 0.6}, {"member": "In:Ga:Zn = 1:1:1, cooled at 10 K/ps", "note": "Over 62 of 64 sites, with a standard error of about 0.03. At 23 of those 62 sites it rests on a form that is shallow in r²SCAN, with a filled level over the conduction edge or within 0.3 eV of it, and half or more of such forms ionised in a larger cell.", "r²SCAN": 0.88, "HSE06": 0.7, "DD-PBE0": 0.31, "HISS": 0.4, "HSE06, relaxed": 0.66}, {"member": "In:Ga:Zn = 1:1:2, cooled at 30 K/ps", "note": "Over 31 of 32 sites, with a standard error of about 0.04. At 14 of those 31 sites it rests on a form that is shallow in r²SCAN, with a filled level over the conduction edge or within 0.3 eV of it, and half or more of such forms ionised in a larger cell.", "r²SCAN": 0.84, "HSE06": 0.65, "DD-PBE0": 0.25, "HISS": 0.38, "HSE06, relaxed": 0.61}, {"member": "In:Ga:Zn = 1:1:4, cooled at 10 K/ps", "note": "Over 23 of 24 sites, with a standard error of about 0.05. At 13 of those 23 sites it rests on a form that is shallow in r²SCAN, with a filled level over the conduction edge or within 0.3 eV of it, and half or more of such forms ionised in a larger cell.", "r²SCAN": 0.82, "HSE06": 0.61, "DD-PBE0": 0.23, "HISS": 0.29, "HSE06, relaxed": 0.58}], "agreement": {"margin": 0.07, "all methods": {"on_each_member's_sign": {"agree": 5, "disagree": 0}, "on_each_pair's_order": {"agree": 1, "disagree": 0, "too_close_to_tell": 9}}, "HSE06 against r²SCAN": {"on_each_member's_sign": {"agree": 5, "disagree": 0}, "on_each_pair's_order": {"agree": 1, "disagree": 0, "too_close_to_tell": 9}, "mean_difference": -0.186, "mean_absolute_difference_as_percent_of_the_mean_size": 21.7, "mean_absolute_difference_in_changes_between_members_as_percent_of_their_mean_size": null}, "DD-PBE0 against r²SCAN": {"on_each_member's_sign": {"agree": 5, "disagree": 0}, "on_each_pair's_order": {"agree": 1, "disagree": 0, "too_close_to_tell": 9}, "mean_difference": -0.578, "mean_absolute_difference_as_percent_of_the_mean_size": 67.5, "mean_absolute_difference_in_changes_between_members_as_percent_of_their_mean_size": null}, "HISS against r²SCAN": {"on_each_member's_sign": {"agree": 5, "disagree": 0}, "on_each_pair's_order": {"agree": 1, "disagree": 0, "too_close_to_tell": 9}, "mean_difference": -0.48, "mean_absolute_difference_as_percent_of_the_mean_size": 56.1, "mean_absolute_difference_in_changes_between_members_as_percent_of_their_mean_size": null}, "HSE06, relaxed against r²SCAN": {"on_each_member's_sign": {"agree": 5, "disagree": 0}, "on_each_pair's_order": {"agree": 1, "disagree": 0, "too_close_to_tell": 9}, "mean_difference": -0.226, "mean_absolute_difference_as_percent_of_the_mean_size": 26.4, "mean_absolute_difference_in_changes_between_members_as_percent_of_their_mean_size": null}}}, {"quantity": "the mean over sites of the formation energy at charge +1, in eV", "methods_and_checks": ["Plane-wave PAW DFT, in periodic amorphous cells of about 72 metal atoms that a learned potential quenched and r²SCAN relaxed. r²SCAN found the structures, and the hybrids are single points there. DD-PBE0 has 1/ε∞ of exact exchange, and HISS is a double range-separated hybrid. \"HSE06, relaxed\" is no single point, but has each structure converged again in HSE06. At each charge DFT relaxed starting structures about the site, and for a full shell that stayed there a learned potential proposed more. The lowest form at the site was taken, which needn't be the lowest in the cell. Where hops were searched, it then settled, step by step, into any lower minimum that it reaches with its electrons kept, either over less than 0.2 eV or, if that minimum is no hop away, by a way no higher than its lowest hop. Values are for the settled form unless they say otherwise. H was searched throughout one sphere, of radius 3.5 Å about an O, so its forms lie at different places. At +1 it's a hydroxyl. At −1 it was searched as H⁻ on metal, and separately as a hydroxyl beside two electrons that metals trap within 4.2 Å of the H, and a level takes the lower of those in each method unless it says otherwise. That second search mostly began by drawing two metals together as the O between them made way. It had no learned potential, hops or settling, so how fast its form arises is unknown, and charge 0 wasn't started from it. A formation energy has the Fermi level at the conduction edge, counts O from ½O₂ and H from ½H₂ at rest, and has Kumagai and Oba's correction for a charge's images. A level (q/q′) is the Fermi level at which those charges tie. Levels are counted from the same method's conduction edge in the perfect cell, with its atoms at rest, so a negative one is in the gap and a positive one in the band. A site that has no such form, as one that traps nothing, has no value. Two sites of a cell that give the same values, as where they lead to one form, count once. The methods share their sites, so they can agree on a difference that is only the sites' scatter, and the margin is only about one standard error of a difference. From each method's conduction edge, 29 levels lay on average 0.57 eV higher in r²SCAN than in the RPA with G₀W₀'s edge, and 0.40 higher in HSE06 (19 and 14% of G₀W₀'s gap). DD-PBE0's and HISS's differed from the RPA's by 2 and 5% of it (root mean squares), though their gaps are 17% wider. In a larger sample r²SCAN's offset from the RPA was about 60% greater in Ga₂O₃ than in In-rich films, and HSE06's 35% (from seven and eight levels), so both probably understate a fall in levels with Ga. Shallow forms may ionise in a larger cell, and are commonest in films with little Ga. We found no measured thermodynamic level or formation energy of this defect in an amorphous film, so those and their trends with composition are unchecked. r²SCAN and HSE06 make H a shallow donor in crystalline ZnO, In₂O₃ and β-Ga₂O₃, as H or muonium is observed to be, while DD-PBE0 and HISS put its (+1/−1) level 0.3 eV under β-Ga₂O₃'s conduction edge. In dense amorphous InGaZnO₄ each method makes the lowest H⁺ stabler than the lowest H⁻ up to the conduction edge, in all eight cells, and in HSE06 no neutral atom was stable at any of 58 sites, as measured carriers and muons imply. A hydroxyl beside two trapped electrons, which was searched after that check, is stabler than the cell's lowest H⁺ at the edge in one of them in DD-PBE0 and HISS, and in none in r²SCAN or HSE06. With no bar set, H⁻'s filled level there (at the 50 or so sites where it stood out from the valence band) was on average 27% shallower in HSE06 than a measured state that grows with H but may be OH's, and 3 to 6% deeper in HISS and DD-PBE0. Five of hydrogen's harmonic wavenumbers in crystalline ZnO and In₂O₃ were 5.3% from measured ones in r²SCAN (root mean square, with the stretches' anharmonicity taken out), which just misses our bar of 5%. HSE06's gap of amorphous InGaZnO₄ is 21% under measured ones, and DD-PBE0's and HISS's are 8 to 9% over."], "members": [{"member": "In:Ga:Zn = 1:1:0, cooled at 10 K/ps", "note": "Over 32 of 32 sites, with a standard error of about 0.04.", "r²SCAN": -0.91, "HSE06": -0.76, "DD-PBE0": -0.37, "HISS": -0.43, "HSE06, relaxed": -0.72}, {"member": "In:Ga:Zn = 2:2:1, cooled at 10 K/ps", "note": "Over 32 of 32 sites, with a standard error of about 0.04.", "r²SCAN": -0.92, "HSE06": -0.73, "DD-PBE0": -0.33, "HISS": -0.39, "HSE06, relaxed": -0.69}, {"member": "In:Ga:Zn = 1:1:1, cooled at 10 K/ps", "note": "Over 60 of 64 sites, with a standard error of about 0.03.", "r²SCAN": -0.93, "HSE06": -0.75, "DD-PBE0": -0.36, "HISS": -0.43, "HSE06, relaxed": -0.71}, {"member": "In:Ga:Zn = 1:1:2, cooled at 30 K/ps", "note": "Over 32 of 32 sites, with a standard error of about 0.04.", "r²SCAN": -0.93, "HSE06": -0.74, "DD-PBE0": -0.34, "HISS": -0.42, "HSE06, relaxed": -0.71}, {"member": "In:Ga:Zn = 1:1:4, cooled at 10 K/ps", "note": "Over 22 of 24 sites, with a standard error of about 0.05.", "r²SCAN": -0.86, "HSE06": -0.65, "DD-PBE0": -0.28, "HISS": -0.33, "HSE06, relaxed": -0.63}], "agreement": {"margin": 0.07, "all methods": {"on_each_member's_sign": {"agree": 5, "disagree": 0}, "on_each_pair's_order": {"agree": 0, "disagree": 0, "too_close_to_tell": 10}}, "HSE06 against r²SCAN": {"on_each_member's_sign": {"agree": 5, "disagree": 0}, "on_each_pair's_order": {"agree": 0, "disagree": 0, "too_close_to_tell": 10}, "mean_difference": 0.184, "mean_absolute_difference_as_percent_of_the_mean_size": 20.2, "mean_absolute_difference_in_changes_between_members_as_percent_of_their_mean_size": null}, "DD-PBE0 against r²SCAN": {"on_each_member's_sign": {"agree": 5, "disagree": 0}, "on_each_pair's_order": {"agree": 0, "disagree": 0, "too_close_to_tell": 10}, "mean_difference": 0.574, "mean_absolute_difference_as_percent_of_the_mean_size": 63.1, "mean_absolute_difference_in_changes_between_members_as_percent_of_their_mean_size": null}, "HISS against r²SCAN": {"on_each_member's_sign": {"agree": 5, "disagree": 0}, "on_each_pair's_order": {"agree": 0, "disagree": 0, "too_close_to_tell": 10}, "mean_difference": 0.51, "mean_absolute_difference_as_percent_of_the_mean_size": 56.0, "mean_absolute_difference_in_changes_between_members_as_percent_of_their_mean_size": null}, "HSE06, relaxed against r²SCAN": {"on_each_member's_sign": {"agree": 5, "disagree": 0}, "on_each_pair's_order": {"agree": 0, "disagree": 0, "too_close_to_tell": 10}, "mean_difference": 0.218, "mean_absolute_difference_as_percent_of_the_mean_size": 24.0, "mean_absolute_difference_in_changes_between_members_as_percent_of_their_mean_size": null}}}, {"quantity": "the mean over sites of the formation energy at charge −1, in eV", "methods_and_checks": ["Plane-wave PAW DFT, in periodic amorphous cells of about 72 metal atoms that a learned potential quenched and r²SCAN relaxed. r²SCAN found the structures, and the hybrids are single points there. DD-PBE0 has 1/ε∞ of exact exchange, and HISS is a double range-separated hybrid. \"HSE06, relaxed\" is no single point, but has each structure converged again in HSE06. At each charge DFT relaxed starting structures about the site, and for a full shell that stayed there a learned potential proposed more. The lowest form at the site was taken, which needn't be the lowest in the cell. Where hops were searched, it then settled, step by step, into any lower minimum that it reaches with its electrons kept, either over less than 0.2 eV or, if that minimum is no hop away, by a way no higher than its lowest hop. Values are for the settled form unless they say otherwise. H was searched throughout one sphere, of radius 3.5 Å about an O, so its forms lie at different places. At +1 it's a hydroxyl. At −1 it was searched as H⁻ on metal, and separately as a hydroxyl beside two electrons that metals trap within 4.2 Å of the H, and a level takes the lower of those in each method unless it says otherwise. That second search mostly began by drawing two metals together as the O between them made way. It had no learned potential, hops or settling, so how fast its form arises is unknown, and charge 0 wasn't started from it. A formation energy has the Fermi level at the conduction edge, counts O from ½O₂ and H from ½H₂ at rest, and has Kumagai and Oba's correction for a charge's images. A level (q/q′) is the Fermi level at which those charges tie. Levels are counted from the same method's conduction edge in the perfect cell, with its atoms at rest, so a negative one is in the gap and a positive one in the band. A site that has no such form, as one that traps nothing, has no value. Two sites of a cell that give the same values, as where they lead to one form, count once. The methods share their sites, so they can agree on a difference that is only the sites' scatter, and the margin is only about one standard error of a difference. From each method's conduction edge, 29 levels lay on average 0.57 eV higher in r²SCAN than in the RPA with G₀W₀'s edge, and 0.40 higher in HSE06 (19 and 14% of G₀W₀'s gap). DD-PBE0's and HISS's differed from the RPA's by 2 and 5% of it (root mean squares), though their gaps are 17% wider. In a larger sample r²SCAN's offset from the RPA was about 60% greater in Ga₂O₃ than in In-rich films, and HSE06's 35% (from seven and eight levels), so both probably understate a fall in levels with Ga. Shallow forms may ionise in a larger cell, and are commonest in films with little Ga. We found no measured thermodynamic level or formation energy of this defect in an amorphous film, so those and their trends with composition are unchecked. r²SCAN and HSE06 make H a shallow donor in crystalline ZnO, In₂O₃ and β-Ga₂O₃, as H or muonium is observed to be, while DD-PBE0 and HISS put its (+1/−1) level 0.3 eV under β-Ga₂O₃'s conduction edge. In dense amorphous InGaZnO₄ each method makes the lowest H⁺ stabler than the lowest H⁻ up to the conduction edge, in all eight cells, and in HSE06 no neutral atom was stable at any of 58 sites, as measured carriers and muons imply. A hydroxyl beside two trapped electrons, which was searched after that check, is stabler than the cell's lowest H⁺ at the edge in one of them in DD-PBE0 and HISS, and in none in r²SCAN or HSE06. With no bar set, H⁻'s filled level there (at the 50 or so sites where it stood out from the valence band) was on average 27% shallower in HSE06 than a measured state that grows with H but may be OH's, and 3 to 6% deeper in HISS and DD-PBE0. Five of hydrogen's harmonic wavenumbers in crystalline ZnO and In₂O₃ were 5.3% from measured ones in r²SCAN (root mean square, with the stretches' anharmonicity taken out), which just misses our bar of 5%. HSE06's gap of amorphous InGaZnO₄ is 21% under measured ones, and DD-PBE0's and HISS's are 8 to 9% over."], "members": [{"member": "In:Ga:Zn = 1:1:0, cooled at 10 K/ps", "note": "Over 30 of 32 sites, with a standard error of about 0.07. At 9 of those 30 sites it rests on a form that is shallow in r²SCAN, with a filled level over the conduction edge or within 0.3 eV of it, and half or more of such forms ionised in a larger cell.", "r²SCAN": 0.89, "HSE06": 0.72, "DD-PBE0": 0.34, "HISS": 0.48, "HSE06, relaxed": 0.68}, {"member": "In:Ga:Zn = 2:2:1, cooled at 10 K/ps", "note": "Over 30 of 32 sites, with a standard error of about 0.08. At 8 of those 30 sites it rests on a form that is shallow in r²SCAN, with a filled level over the conduction edge or within 0.3 eV of it, and half or more of such forms ionised in a larger cell.", "r²SCAN": 0.73, "HSE06": 0.55, "DD-PBE0": 0.16, "HISS": 0.32, "HSE06, relaxed": 0.5}, {"member": "In:Ga:Zn = 1:1:1, cooled at 10 K/ps", "note": "Over 61 of 64 sites, with a standard error of about 0.05. At 23 of those 61 sites it rests on a form that is shallow in r²SCAN, with a filled level over the conduction edge or within 0.3 eV of it, and half or more of such forms ionised in a larger cell.", "r²SCAN": 0.82, "HSE06": 0.62, "DD-PBE0": 0.23, "HISS": 0.36, "HSE06, relaxed": 0.58}, {"member": "In:Ga:Zn = 1:1:2, cooled at 30 K/ps", "note": "Over 31 of 32 sites, with a standard error of about 0.07. At 14 of those 31 sites it rests on a form that is shallow in r²SCAN, with a filled level over the conduction edge or within 0.3 eV of it, and half or more of such forms ionised in a larger cell.", "r²SCAN": 0.71, "HSE06": 0.52, "DD-PBE0": 0.13, "HISS": 0.31, "HSE06, relaxed": 0.48}, {"member": "In:Ga:Zn = 1:1:4, cooled at 10 K/ps", "note": "Over 23 of 24 sites, with a standard error of about 0.09. At 14 of those 23 sites it rests on a form that is shallow in r²SCAN, with a filled level over the conduction edge or within 0.3 eV of it, and half or more of such forms ionised in a larger cell.", "r²SCAN": 0.78, "HSE06": 0.56, "DD-PBE0": 0.18, "HISS": 0.26, "HSE06, relaxed": 0.53}], "agreement": {"margin": 0.13, "all methods": {"on_each_member's_sign": {"agree": 4, "disagree": 0, "too_close_to_tell": 1}, "on_each_pair's_order": {"agree": 2, "disagree": 0, "too_close_to_tell": 8}}, "HSE06 against r²SCAN": {"on_each_member's_sign": {"agree": 5, "disagree": 0}, "on_each_pair's_order": {"agree": 2, "disagree": 0, "too_close_to_tell": 8}, "mean_difference": -0.192, "mean_absolute_difference_as_percent_of_the_mean_size": 24.4, "mean_absolute_difference_in_changes_between_members_as_percent_of_their_mean_size": null}, "DD-PBE0 against r²SCAN": {"on_each_member's_sign": {"agree": 4, "disagree": 0, "too_close_to_tell": 1}, "on_each_pair's_order": {"agree": 2, "disagree": 0, "too_close_to_tell": 8}, "mean_difference": -0.578, "mean_absolute_difference_as_percent_of_the_mean_size": 73.5, "mean_absolute_difference_in_changes_between_members_as_percent_of_their_mean_size": null}, "HISS against r²SCAN": {"on_each_member's_sign": {"agree": 5, "disagree": 0}, "on_each_pair's_order": {"agree": 2, "disagree": 0, "too_close_to_tell": 8}, "mean_difference": -0.44, "mean_absolute_difference_as_percent_of_the_mean_size": 56.0, "mean_absolute_difference_in_changes_between_members_as_percent_of_their_mean_size": null}, "HSE06, relaxed against r²SCAN": {"on_each_member's_sign": {"agree": 5, "disagree": 0}, "on_each_pair's_order": {"agree": 2, "disagree": 0, "too_close_to_tell": 8}, "mean_difference": -0.232, "mean_absolute_difference_as_percent_of_the_mean_size": 29.5, "mean_absolute_difference_in_changes_between_members_as_percent_of_their_mean_size": null}}}, {"quantity": "the mean over sites of the highest filled Kohn–Sham level with over 8% on H, where that is near or over the valence edge, at charge −1, from the conduction edge, in eV", "methods_and_checks": ["Plane-wave PAW DFT, in periodic amorphous cells of about 72 metal atoms that a learned potential quenched and r²SCAN relaxed. r²SCAN found the structures, and the hybrids are single points there. DD-PBE0 has 1/ε∞ of exact exchange, and HISS is a double range-separated hybrid. \"HSE06, relaxed\" is no single point, but has each structure converged again in HSE06. At each charge DFT relaxed starting structures about the site, and for a full shell that stayed there a learned potential proposed more. The lowest form at the site was taken, which needn't be the lowest in the cell. Where hops were searched, it then settled, step by step, into any lower minimum that it reaches with its electrons kept, either over less than 0.2 eV or, if that minimum is no hop away, by a way no higher than its lowest hop. Values are for the settled form unless they say otherwise. H was searched throughout one sphere, of radius 3.5 Å about an O, so its forms lie at different places. At +1 it's a hydroxyl. At −1 it was searched as H⁻ on metal, and separately as a hydroxyl beside two electrons that metals trap within 4.2 Å of the H, and a level takes the lower of those in each method unless it says otherwise. That second search mostly began by drawing two metals together as the O between them made way. It had no learned potential, hops or settling, so how fast its form arises is unknown, and charge 0 wasn't started from it. A formation energy has the Fermi level at the conduction edge, counts O from ½O₂ and H from ½H₂ at rest, and has Kumagai and Oba's correction for a charge's images. A level (q/q′) is the Fermi level at which those charges tie. Levels are counted from the same method's conduction edge in the perfect cell, with its atoms at rest, so a negative one is in the gap and a positive one in the band. A site that has no such form, as one that traps nothing, has no value. Two sites of a cell that give the same values, as where they lead to one form, count once. The methods share their sites, so they can agree on a difference that is only the sites' scatter, and the margin is only about one standard error of a difference. From each method's conduction edge, 29 levels lay on average 0.57 eV higher in r²SCAN than in the RPA with G₀W₀'s edge, and 0.40 higher in HSE06 (19 and 14% of G₀W₀'s gap). DD-PBE0's and HISS's differed from the RPA's by 2 and 5% of it (root mean squares), though their gaps are 17% wider. In a larger sample r²SCAN's offset from the RPA was about 60% greater in Ga₂O₃ than in In-rich films, and HSE06's 35% (from seven and eight levels), so both probably understate a fall in levels with Ga. Shallow forms may ionise in a larger cell, and are commonest in films with little Ga. We found no measured thermodynamic level or formation energy of this defect in an amorphous film, so those and their trends with composition are unchecked. r²SCAN and HSE06 make H a shallow donor in crystalline ZnO, In₂O₃ and β-Ga₂O₃, as H or muonium is observed to be, while DD-PBE0 and HISS put its (+1/−1) level 0.3 eV under β-Ga₂O₃'s conduction edge. In dense amorphous InGaZnO₄ each method makes the lowest H⁺ stabler than the lowest H⁻ up to the conduction edge, in all eight cells, and in HSE06 no neutral atom was stable at any of 58 sites, as measured carriers and muons imply. A hydroxyl beside two trapped electrons, which was searched after that check, is stabler than the cell's lowest H⁺ at the edge in one of them in DD-PBE0 and HISS, and in none in r²SCAN or HSE06. With no bar set, H⁻'s filled level there (at the 50 or so sites where it stood out from the valence band) was on average 27% shallower in HSE06 than a measured state that grows with H but may be OH's, and 3 to 6% deeper in HISS and DD-PBE0. Five of hydrogen's harmonic wavenumbers in crystalline ZnO and In₂O₃ were 5.3% from measured ones in r²SCAN (root mean square, with the stretches' anharmonicity taken out), which just misses our bar of 5%. HSE06's gap of amorphous InGaZnO₄ is 21% under measured ones, and DD-PBE0's and HISS's are 8 to 9% over."], "members": [{"member": "In:Ga:Zn = 1:1:0, cooled at 10 K/ps", "note": "Over 27 of 32 sites, with a standard error of about 0.04. It leaves out any site whose level is buried in the valence band in one of these methods, and so may be too shallow.", "r²SCAN": -1.3, "HSE06": -2.17, "DD-PBE0": -3.08, "HISS": -3.0, "HSE06, relaxed": -2.21}, {"member": "In:Ga:Zn = 2:2:1, cooled at 10 K/ps", "note": "Over 25 of 32 sites, with a standard error of about 0.06. It leaves out any site whose level is buried in the valence band in one of these methods, and so may be too shallow.", "HSE06": -2.0, "DD-PBE0": -2.93, "HISS": -2.8, "HSE06, relaxed": -2.05}, {"member": "In:Ga:Zn = 1:1:1, cooled at 10 K/ps", "note": "Over 50 of 64 sites, with a standard error of about 0.03. It leaves out any site whose level is buried in the valence band in one of these methods, and so may be too shallow.", "HSE06": -2.05, "DD-PBE0": -2.98, "HISS": -2.87, "HSE06, relaxed": -2.1}, {"member": "In:Ga:Zn = 1:1:2, cooled at 30 K/ps", "note": "Over 26 of 32 sites, with a standard error of about 0.05. It leaves out any site whose level is buried in the valence band in one of these methods, and so may be too shallow.", "HSE06": -1.99, "DD-PBE0": -2.95, "HISS": -2.79, "HSE06, relaxed": -2.03}, {"member": "In:Ga:Zn = 1:1:4, cooled at 10 K/ps", "note": "Over 20 of 24 sites, with a standard error of about 0.05. It leaves out any site whose level is buried in the valence band in one of these methods, and so may be too shallow.", "HSE06": -1.98, "DD-PBE0": -2.87, "HISS": -2.78, "HSE06, relaxed": -2.01}], "agreement": {"margin": 0.09, "all methods": {"on_each_member's_sign": {"agree": 5, "disagree": 0}, "on_each_pair's_order": {"agree": 4, "disagree": 0, "too_close_to_tell": 6}}, "DD-PBE0 against HSE06": {"on_each_member's_sign": {"agree": 5, "disagree": 0}, "on_each_pair's_order": {"agree": 4, "disagree": 0, "too_close_to_tell": 6}, "mean_difference": -0.924, "mean_absolute_difference_as_percent_of_the_mean_size": 45.3, "mean_absolute_difference_in_changes_between_members_as_percent_of_their_mean_size": null}, "HISS against HSE06": {"on_each_member's_sign": {"agree": 5, "disagree": 0}, "on_each_pair's_order": {"agree": 4, "disagree": 0, "too_close_to_tell": 6}, "mean_difference": -0.81, "mean_absolute_difference_as_percent_of_the_mean_size": 39.7, "mean_absolute_difference_in_changes_between_members_as_percent_of_their_mean_size": null}, "HSE06, relaxed against HSE06": {"on_each_member's_sign": {"agree": 5, "disagree": 0}, "on_each_pair's_order": {"agree": 4, "disagree": 0, "too_close_to_tell": 6}, "mean_difference": -0.042, "mean_absolute_difference_as_percent_of_the_mean_size": 2.1, "mean_absolute_difference_in_changes_between_members_as_percent_of_their_mean_size": null}}}, {"quantity": "the mean over sites of the trapped electrons' Kohn–Sham level, where it's the highest filled one, at charge −1, from the conduction edge, in eV", "methods_and_checks": ["Plane-wave PAW DFT, in periodic amorphous cells of about 72 metal atoms that a learned potential quenched and r²SCAN relaxed. r²SCAN found the structures, and the hybrids are single points there. DD-PBE0 has 1/ε∞ of exact exchange, and HISS is a double range-separated hybrid. \"HSE06, relaxed\" is no single point, but has each structure converged again in HSE06. At each charge DFT relaxed starting structures about the site, and for a full shell that stayed there a learned potential proposed more. The lowest form at the site was taken, which needn't be the lowest in the cell. Where hops were searched, it then settled, step by step, into any lower minimum that it reaches with its electrons kept, either over less than 0.2 eV or, if that minimum is no hop away, by a way no higher than its lowest hop. Values are for the settled form unless they say otherwise. H was searched throughout one sphere, of radius 3.5 Å about an O, so its forms lie at different places. At +1 it's a hydroxyl. At −1 it was searched as H⁻ on metal, and separately as a hydroxyl beside two electrons that metals trap within 4.2 Å of the H, and a level takes the lower of those in each method unless it says otherwise. That second search mostly began by drawing two metals together as the O between them made way. It had no learned potential, hops or settling, so how fast its form arises is unknown, and charge 0 wasn't started from it. A formation energy has the Fermi level at the conduction edge, counts O from ½O₂ and H from ½H₂ at rest, and has Kumagai and Oba's correction for a charge's images. A level (q/q′) is the Fermi level at which those charges tie. Levels are counted from the same method's conduction edge in the perfect cell, with its atoms at rest, so a negative one is in the gap and a positive one in the band. A site that has no such form, as one that traps nothing, has no value. Two sites of a cell that give the same values, as where they lead to one form, count once. The methods share their sites, so they can agree on a difference that is only the sites' scatter, and the margin is only about one standard error of a difference. From each method's conduction edge, 29 levels lay on average 0.57 eV higher in r²SCAN than in the RPA with G₀W₀'s edge, and 0.40 higher in HSE06 (19 and 14% of G₀W₀'s gap). DD-PBE0's and HISS's differed from the RPA's by 2 and 5% of it (root mean squares), though their gaps are 17% wider. In a larger sample r²SCAN's offset from the RPA was about 60% greater in Ga₂O₃ than in In-rich films, and HSE06's 35% (from seven and eight levels), so both probably understate a fall in levels with Ga. Shallow forms may ionise in a larger cell, and are commonest in films with little Ga. We found no measured thermodynamic level or formation energy of this defect in an amorphous film, so those and their trends with composition are unchecked. r²SCAN and HSE06 make H a shallow donor in crystalline ZnO, In₂O₃ and β-Ga₂O₃, as H or muonium is observed to be, while DD-PBE0 and HISS put its (+1/−1) level 0.3 eV under β-Ga₂O₃'s conduction edge. In dense amorphous InGaZnO₄ each method makes the lowest H⁺ stabler than the lowest H⁻ up to the conduction edge, in all eight cells, and in HSE06 no neutral atom was stable at any of 58 sites, as measured carriers and muons imply. A hydroxyl beside two trapped electrons, which was searched after that check, is stabler than the cell's lowest H⁺ at the edge in one of them in DD-PBE0 and HISS, and in none in r²SCAN or HSE06. With no bar set, H⁻'s filled level there (at the 50 or so sites where it stood out from the valence band) was on average 27% shallower in HSE06 than a measured state that grows with H but may be OH's, and 3 to 6% deeper in HISS and DD-PBE0. Five of hydrogen's harmonic wavenumbers in crystalline ZnO and In₂O₃ were 5.3% from measured ones in r²SCAN (root mean square, with the stretches' anharmonicity taken out), which just misses our bar of 5%. HSE06's gap of amorphous InGaZnO₄ is 21% under measured ones, and DD-PBE0's and HISS's are 8 to 9% over."], "members": [{"member": "In:Ga:Zn = 1:1:0, cooled at 10 K/ps", "note": "Over 30 of 32 sites, with a standard error of about 0.08. It leaves out any site whose level is buried in the valence band in one of these methods, and so may be too shallow. At 11 of those 30 sites it rests on a form that is shallow in r²SCAN, with a filled level over the conduction edge or within 0.3 eV of it, and half or more of such forms ionised in a larger cell.", "r²SCAN": -0.46, "HSE06": -1.02, "DD-PBE0": -1.86, "HISS": -1.54, "HSE06, relaxed": -1.14}, {"member": "In:Ga:Zn = 2:2:1, cooled at 10 K/ps", "note": "Over 30 of 32 sites, with a standard error of about 0.06. It leaves out any site whose level is buried in the valence band in one of these methods, and so may be too shallow. At 8 of those 30 sites it rests on a form that is shallow in r²SCAN, with a filled level over the conduction edge or within 0.3 eV of it, and half or more of such forms ionised in a larger cell.", "r²SCAN": -0.42, "HSE06": -1.01, "DD-PBE0": -1.86, "HISS": -1.52, "HSE06, relaxed": -1.12}, {"member": "In:Ga:Zn = 1:1:1, cooled at 10 K/ps", "note": "Over 59 of 64 sites, with a standard error of about 0.06. It leaves out any site whose level is buried in the valence band in one of these methods, and so may be too shallow. At 25 of those 59 sites it rests on a form that is shallow in r²SCAN, with a filled level over the conduction edge or within 0.3 eV of it, and half or more of such forms ionised in a larger cell.", "r²SCAN": -0.37, "HSE06": -0.94, "DD-PBE0": -1.77, "HISS": -1.42, "HSE06, relaxed": -1.06}, {"member": "In:Ga:Zn = 1:1:2, cooled at 30 K/ps", "note": "Over 31 of 32 sites, with a standard error of about 0.07. It leaves out any site whose level is buried in the valence band in one of these methods, and so may be too shallow. At 17 of those 31 sites it rests on a form that is shallow in r²SCAN, with a filled level over the conduction edge or within 0.3 eV of it, and half or more of such forms ionised in a larger cell.", "r²SCAN": -0.25, "HSE06": -0.82, "DD-PBE0": -1.67, "HISS": -1.27, "HSE06, relaxed": -0.93}, {"member": "In:Ga:Zn = 1:1:4, cooled at 10 K/ps", "note": "Over 22 of 24 sites, with a standard error of about 0.10. It leaves out any site whose level is buried in the valence band in one of these methods, and so may be too shallow. At 15 of those 22 sites it rests on a form that is shallow in r²SCAN, with a filled level over the conduction edge or within 0.3 eV of it, and half or more of such forms ionised in a larger cell.", "r²SCAN": -0.24, "HSE06": -0.85, "DD-PBE0": -1.66, "HISS": -1.33, "HSE06, relaxed": -0.93}], "agreement": {"margin": 0.15, "all methods": {"on_each_member's_sign": {"agree": 5, "disagree": 0}, "on_each_pair's_order": {"agree": 4, "disagree": 0, "too_close_to_tell": 6}}, "HSE06 against r²SCAN": {"on_each_member's_sign": {"agree": 5, "disagree": 0}, "on_each_pair's_order": {"agree": 4, "disagree": 0, "too_close_to_tell": 6}, "mean_difference": -0.58, "mean_absolute_difference_as_percent_of_the_mean_size": 166.7, "mean_absolute_difference_in_changes_between_members_as_percent_of_their_mean_size": null}, "DD-PBE0 against r²SCAN": {"on_each_member's_sign": {"agree": 5, "disagree": 0}, "on_each_pair's_order": {"agree": 4, "disagree": 0, "too_close_to_tell": 6}, "mean_difference": -1.42, "mean_absolute_difference_as_percent_of_the_mean_size": 406.9, "mean_absolute_difference_in_changes_between_members_as_percent_of_their_mean_size": null}, "HISS against r²SCAN": {"on_each_member's_sign": {"agree": 5, "disagree": 0}, "on_each_pair's_order": {"agree": 4, "disagree": 0, "too_close_to_tell": 6}, "mean_difference": -1.07, "mean_absolute_difference_as_percent_of_the_mean_size": 306.9, "mean_absolute_difference_in_changes_between_members_as_percent_of_their_mean_size": null}, "HSE06, relaxed against r²SCAN": {"on_each_member's_sign": {"agree": 5, "disagree": 0}, "on_each_pair's_order": {"agree": 4, "disagree": 0, "too_close_to_tell": 6}, "mean_difference": -0.688, "mean_absolute_difference_as_percent_of_the_mean_size": 197.7, "mean_absolute_difference_in_changes_between_members_as_percent_of_their_mean_size": null}}}, {"quantity": "the mean over sites of the level (+1/−1) from the conduction edge with H⁻ alone at −1, in eV", "methods_and_checks": ["Plane-wave PAW DFT, in periodic amorphous cells of about 72 metal atoms that a learned potential quenched and r²SCAN relaxed. r²SCAN found the structures, and the hybrids are single points there. DD-PBE0 has 1/ε∞ of exact exchange, and HISS is a double range-separated hybrid. \"HSE06, relaxed\" is no single point, but has each structure converged again in HSE06. At each charge DFT relaxed starting structures about the site, and for a full shell that stayed there a learned potential proposed more. The lowest form at the site was taken, which needn't be the lowest in the cell. Where hops were searched, it then settled, step by step, into any lower minimum that it reaches with its electrons kept, either over less than 0.2 eV or, if that minimum is no hop away, by a way no higher than its lowest hop. Values are for the settled form unless they say otherwise. H was searched throughout one sphere, of radius 3.5 Å about an O, so its forms lie at different places. At +1 it's a hydroxyl. At −1 it was searched as H⁻ on metal, and separately as a hydroxyl beside two electrons that metals trap within 4.2 Å of the H, and a level takes the lower of those in each method unless it says otherwise. That second search mostly began by drawing two metals together as the O between them made way. It had no learned potential, hops or settling, so how fast its form arises is unknown, and charge 0 wasn't started from it. A formation energy has the Fermi level at the conduction edge, counts O from ½O₂ and H from ½H₂ at rest, and has Kumagai and Oba's correction for a charge's images. A level (q/q′) is the Fermi level at which those charges tie. Levels are counted from the same method's conduction edge in the perfect cell, with its atoms at rest, so a negative one is in the gap and a positive one in the band. A site that has no such form, as one that traps nothing, has no value. Two sites of a cell that give the same values, as where they lead to one form, count once. The methods share their sites, so they can agree on a difference that is only the sites' scatter, and the margin is only about one standard error of a difference. From each method's conduction edge, 29 levels lay on average 0.57 eV higher in r²SCAN than in the RPA with G₀W₀'s edge, and 0.40 higher in HSE06 (19 and 14% of G₀W₀'s gap). DD-PBE0's and HISS's differed from the RPA's by 2 and 5% of it (root mean squares), though their gaps are 17% wider. In a larger sample r²SCAN's offset from the RPA was about 60% greater in Ga₂O₃ than in In-rich films, and HSE06's 35% (from seven and eight levels), so both probably understate a fall in levels with Ga. Shallow forms may ionise in a larger cell, and are commonest in films with little Ga. We found no measured thermodynamic level or formation energy of this defect in an amorphous film, so those and their trends with composition are unchecked. r²SCAN and HSE06 make H a shallow donor in crystalline ZnO, In₂O₃ and β-Ga₂O₃, as H or muonium is observed to be, while DD-PBE0 and HISS put its (+1/−1) level 0.3 eV under β-Ga₂O₃'s conduction edge. In dense amorphous InGaZnO₄ each method makes the lowest H⁺ stabler than the lowest H⁻ up to the conduction edge, in all eight cells, and in HSE06 no neutral atom was stable at any of 58 sites, as measured carriers and muons imply. A hydroxyl beside two trapped electrons, which was searched after that check, is stabler than the cell's lowest H⁺ at the edge in one of them in DD-PBE0 and HISS, and in none in r²SCAN or HSE06. With no bar set, H⁻'s filled level there (at the 50 or so sites where it stood out from the valence band) was on average 27% shallower in HSE06 than a measured state that grows with H but may be OH's, and 3 to 6% deeper in HISS and DD-PBE0. Five of hydrogen's harmonic wavenumbers in crystalline ZnO and In₂O₃ were 5.3% from measured ones in r²SCAN (root mean square, with the stretches' anharmonicity taken out), which just misses our bar of 5%. HSE06's gap of amorphous InGaZnO₄ is 21% under measured ones, and DD-PBE0's and HISS's are 8 to 9% over."], "members": [{"member": "In:Ga:Zn = 1:1:0, cooled at 10 K/ps", "note": "Over 32 of 32 sites, with a standard error of about 0.03.", "r²SCAN": 1.11, "HSE06": 0.97, "DD-PBE0": 0.57, "HISS": 0.61, "HSE06, relaxed": 0.93}, {"member": "In:Ga:Zn = 2:2:1, cooled at 10 K/ps", "note": "Over 31 of 32 sites, with a standard error of about 0.04.", "r²SCAN": 1.12, "HSE06": 0.96, "DD-PBE0": 0.55, "HISS": 0.61, "HSE06, relaxed": 0.92}, {"member": "In:Ga:Zn = 1:1:1, cooled at 10 K/ps", "note": "Over 61 of 64 sites, with a standard error of about 0.02.", "r²SCAN": 1.07, "HSE06": 0.92, "DD-PBE0": 0.52, "HISS": 0.58, "HSE06, relaxed": 0.88}, {"member": "In:Ga:Zn = 1:1:2, cooled at 30 K/ps", "note": "Over 32 of 32 sites, with a standard error of about 0.04.", "r²SCAN": 1.04, "HSE06": 0.86, "DD-PBE0": 0.45, "HISS": 0.52, "HSE06, relaxed": 0.83}, {"member": "In:Ga:Zn = 1:1:4, cooled at 10 K/ps", "note": "Over 24 of 24 sites, with a standard error of about 0.03.", "r²SCAN": 0.99, "HSE06": 0.81, "DD-PBE0": 0.43, "HISS": 0.46, "HSE06, relaxed": 0.79}], "agreement": {"margin": 0.06, "all methods": {"on_each_member's_sign": {"agree": 5, "disagree": 0}, "on_each_pair's_order": {"agree": 5, "disagree": 0, "too_close_to_tell": 5}}, "HSE06 against r²SCAN": {"on_each_member's_sign": {"agree": 5, "disagree": 0}, "on_each_pair's_order": {"agree": 5, "disagree": 0, "too_close_to_tell": 5}, "mean_difference": -0.162, "mean_absolute_difference_as_percent_of_the_mean_size": 15.2, "mean_absolute_difference_in_changes_between_members_as_percent_of_their_mean_size": 33.3}, "DD-PBE0 against r²SCAN": {"on_each_member's_sign": {"agree": 5, "disagree": 0}, "on_each_pair's_order": {"agree": 5, "disagree": 0, "too_close_to_tell": 5}, "mean_difference": -0.562, "mean_absolute_difference_as_percent_of_the_mean_size": 52.7, "mean_absolute_difference_in_changes_between_members_as_percent_of_their_mean_size": 36.4}, "HISS against r²SCAN": {"on_each_member's_sign": {"agree": 5, "disagree": 0}, "on_each_pair's_order": {"agree": 5, "disagree": 0, "too_close_to_tell": 5}, "mean_difference": -0.51, "mean_absolute_difference_as_percent_of_the_mean_size": 47.8, "mean_absolute_difference_in_changes_between_members_as_percent_of_their_mean_size": 30.3}, "HSE06, relaxed against r²SCAN": {"on_each_member's_sign": {"agree": 5, "disagree": 0}, "on_each_pair's_order": {"agree": 5, "disagree": 0, "too_close_to_tell": 5}, "mean_difference": -0.196, "mean_absolute_difference_as_percent_of_the_mean_size": 18.4, "mean_absolute_difference_in_changes_between_members_as_percent_of_their_mean_size": 21.2}}}, {"quantity": "the mean over sites of the formation energy at charge −1 with H⁻ alone, in eV", "methods_and_checks": ["Plane-wave PAW DFT, in periodic amorphous cells of about 72 metal atoms that a learned potential quenched and r²SCAN relaxed. r²SCAN found the structures, and the hybrids are single points there. DD-PBE0 has 1/ε∞ of exact exchange, and HISS is a double range-separated hybrid. \"HSE06, relaxed\" is no single point, but has each structure converged again in HSE06. At each charge DFT relaxed starting structures about the site, and for a full shell that stayed there a learned potential proposed more. The lowest form at the site was taken, which needn't be the lowest in the cell. Where hops were searched, it then settled, step by step, into any lower minimum that it reaches with its electrons kept, either over less than 0.2 eV or, if that minimum is no hop away, by a way no higher than its lowest hop. Values are for the settled form unless they say otherwise. H was searched throughout one sphere, of radius 3.5 Å about an O, so its forms lie at different places. At +1 it's a hydroxyl. At −1 it was searched as H⁻ on metal, and separately as a hydroxyl beside two electrons that metals trap within 4.2 Å of the H, and a level takes the lower of those in each method unless it says otherwise. That second search mostly began by drawing two metals together as the O between them made way. It had no learned potential, hops or settling, so how fast its form arises is unknown, and charge 0 wasn't started from it. A formation energy has the Fermi level at the conduction edge, counts O from ½O₂ and H from ½H₂ at rest, and has Kumagai and Oba's correction for a charge's images. A level (q/q′) is the Fermi level at which those charges tie. Levels are counted from the same method's conduction edge in the perfect cell, with its atoms at rest, so a negative one is in the gap and a positive one in the band. A site that has no such form, as one that traps nothing, has no value. Two sites of a cell that give the same values, as where they lead to one form, count once. The methods share their sites, so they can agree on a difference that is only the sites' scatter, and the margin is only about one standard error of a difference. From each method's conduction edge, 29 levels lay on average 0.57 eV higher in r²SCAN than in the RPA with G₀W₀'s edge, and 0.40 higher in HSE06 (19 and 14% of G₀W₀'s gap). DD-PBE0's and HISS's differed from the RPA's by 2 and 5% of it (root mean squares), though their gaps are 17% wider. In a larger sample r²SCAN's offset from the RPA was about 60% greater in Ga₂O₃ than in In-rich films, and HSE06's 35% (from seven and eight levels), so both probably understate a fall in levels with Ga. Shallow forms may ionise in a larger cell, and are commonest in films with little Ga. We found no measured thermodynamic level or formation energy of this defect in an amorphous film, so those and their trends with composition are unchecked. r²SCAN and HSE06 make H a shallow donor in crystalline ZnO, In₂O₃ and β-Ga₂O₃, as H or muonium is observed to be, while DD-PBE0 and HISS put its (+1/−1) level 0.3 eV under β-Ga₂O₃'s conduction edge. In dense amorphous InGaZnO₄ each method makes the lowest H⁺ stabler than the lowest H⁻ up to the conduction edge, in all eight cells, and in HSE06 no neutral atom was stable at any of 58 sites, as measured carriers and muons imply. A hydroxyl beside two trapped electrons, which was searched after that check, is stabler than the cell's lowest H⁺ at the edge in one of them in DD-PBE0 and HISS, and in none in r²SCAN or HSE06. With no bar set, H⁻'s filled level there (at the 50 or so sites where it stood out from the valence band) was on average 27% shallower in HSE06 than a measured state that grows with H but may be OH's, and 3 to 6% deeper in HISS and DD-PBE0. Five of hydrogen's harmonic wavenumbers in crystalline ZnO and In₂O₃ were 5.3% from measured ones in r²SCAN (root mean square, with the stretches' anharmonicity taken out), which just misses our bar of 5%. HSE06's gap of amorphous InGaZnO₄ is 21% under measured ones, and DD-PBE0's and HISS's are 8 to 9% over."], "members": [{"member": "In:Ga:Zn = 1:1:0, cooled at 10 K/ps", "note": "Over 32 of 32 sites, with a standard error of about 0.04.", "r²SCAN": 1.31, "HSE06": 1.18, "DD-PBE0": 0.77, "HISS": 0.8, "HSE06, relaxed": 1.14}, {"member": "In:Ga:Zn = 2:2:1, cooled at 10 K/ps", "note": "Over 31 of 32 sites, with a standard error of about 0.07.", "r²SCAN": 1.31, "HSE06": 1.18, "DD-PBE0": 0.76, "HISS": 0.83, "HSE06, relaxed": 1.14}, {"member": "In:Ga:Zn = 1:1:1, cooled at 10 K/ps", "note": "Over 60 of 64 sites, with a standard error of about 0.04.", "r²SCAN": 1.22, "HSE06": 1.08, "DD-PBE0": 0.67, "HISS": 0.73, "HSE06, relaxed": 1.05}, {"member": "In:Ga:Zn = 1:1:2, cooled at 30 K/ps", "note": "Over 32 of 32 sites, with a standard error of about 0.05.", "r²SCAN": 1.14, "HSE06": 0.98, "DD-PBE0": 0.56, "HISS": 0.62, "HSE06, relaxed": 0.95}, {"member": "In:Ga:Zn = 1:1:4, cooled at 10 K/ps", "note": "Over 24 of 24 sites, with a standard error of about 0.06.", "r²SCAN": 1.13, "HSE06": 0.97, "DD-PBE0": 0.57, "HISS": 0.59, "HSE06, relaxed": 0.94}], "agreement": {"margin": 0.1, "all methods": {"on_each_member's_sign": {"agree": 5, "disagree": 0}, "on_each_pair's_order": {"agree": 4, "disagree": 0, "too_close_to_tell": 6}}, "HSE06 against r²SCAN": {"on_each_member's_sign": {"agree": 5, "disagree": 0}, "on_each_pair's_order": {"agree": 4, "disagree": 0, "too_close_to_tell": 6}, "mean_difference": -0.144, "mean_absolute_difference_as_percent_of_the_mean_size": 11.8, "mean_absolute_difference_in_changes_between_members_as_percent_of_their_mean_size": 17.0}, "DD-PBE0 against r²SCAN": {"on_each_member's_sign": {"agree": 5, "disagree": 0}, "on_each_pair's_order": {"agree": 4, "disagree": 0, "too_close_to_tell": 6}, "mean_difference": -0.556, "mean_absolute_difference_as_percent_of_the_mean_size": 45.5, "mean_absolute_difference_in_changes_between_members_as_percent_of_their_mean_size": 17.0}, "HISS against r²SCAN": {"on_each_member's_sign": {"agree": 5, "disagree": 0}, "on_each_pair's_order": {"agree": 4, "disagree": 0, "too_close_to_tell": 6}, "mean_difference": -0.508, "mean_absolute_difference_as_percent_of_the_mean_size": 41.6, "mean_absolute_difference_in_changes_between_members_as_percent_of_their_mean_size": 28.3}, "HSE06, relaxed against r²SCAN": {"on_each_member's_sign": {"agree": 5, "disagree": 0}, "on_each_pair's_order": {"agree": 4, "disagree": 0, "too_close_to_tell": 6}, "mean_difference": -0.178, "mean_absolute_difference_as_percent_of_the_mean_size": 14.6, "mean_absolute_difference_in_changes_between_members_as_percent_of_their_mean_size": 11.3}}}, {"quantity": "the mean over sites of the energy at charge −1 of the hydroxyl beside trapped electrons, over H⁻'s, in eV", "methods_and_checks": ["Plane-wave PAW DFT, in periodic amorphous cells of about 72 metal atoms that a learned potential quenched and r²SCAN relaxed. r²SCAN found the structures, and the hybrids are single points there. DD-PBE0 has 1/ε∞ of exact exchange, and HISS is a double range-separated hybrid. \"HSE06, relaxed\" is no single point, but has each structure converged again in HSE06. At each charge DFT relaxed starting structures about the site, and for a full shell that stayed there a learned potential proposed more. The lowest form at the site was taken, which needn't be the lowest in the cell. Where hops were searched, it then settled, step by step, into any lower minimum that it reaches with its electrons kept, either over less than 0.2 eV or, if that minimum is no hop away, by a way no higher than its lowest hop. Values are for the settled form unless they say otherwise. H was searched throughout one sphere, of radius 3.5 Å about an O, so its forms lie at different places. At +1 it's a hydroxyl. At −1 it was searched as H⁻ on metal, and separately as a hydroxyl beside two electrons that metals trap within 4.2 Å of the H, and a level takes the lower of those in each method unless it says otherwise. That second search mostly began by drawing two metals together as the O between them made way. It had no learned potential, hops or settling, so how fast its form arises is unknown, and charge 0 wasn't started from it. A formation energy has the Fermi level at the conduction edge, counts O from ½O₂ and H from ½H₂ at rest, and has Kumagai and Oba's correction for a charge's images. A level (q/q′) is the Fermi level at which those charges tie. Levels are counted from the same method's conduction edge in the perfect cell, with its atoms at rest, so a negative one is in the gap and a positive one in the band. A site that has no such form, as one that traps nothing, has no value. Two sites of a cell that give the same values, as where they lead to one form, count once. The methods share their sites, so they can agree on a difference that is only the sites' scatter, and the margin is only about one standard error of a difference. From each method's conduction edge, 29 levels lay on average 0.57 eV higher in r²SCAN than in the RPA with G₀W₀'s edge, and 0.40 higher in HSE06 (19 and 14% of G₀W₀'s gap). DD-PBE0's and HISS's differed from the RPA's by 2 and 5% of it (root mean squares), though their gaps are 17% wider. In a larger sample r²SCAN's offset from the RPA was about 60% greater in Ga₂O₃ than in In-rich films, and HSE06's 35% (from seven and eight levels), so both probably understate a fall in levels with Ga. Shallow forms may ionise in a larger cell, and are commonest in films with little Ga. We found no measured thermodynamic level or formation energy of this defect in an amorphous film, so those and their trends with composition are unchecked. r²SCAN and HSE06 make H a shallow donor in crystalline ZnO, In₂O₃ and β-Ga₂O₃, as H or muonium is observed to be, while DD-PBE0 and HISS put its (+1/−1) level 0.3 eV under β-Ga₂O₃'s conduction edge. In dense amorphous InGaZnO₄ each method makes the lowest H⁺ stabler than the lowest H⁻ up to the conduction edge, in all eight cells, and in HSE06 no neutral atom was stable at any of 58 sites, as measured carriers and muons imply. A hydroxyl beside two trapped electrons, which was searched after that check, is stabler than the cell's lowest H⁺ at the edge in one of them in DD-PBE0 and HISS, and in none in r²SCAN or HSE06. With no bar set, H⁻'s filled level there (at the 50 or so sites where it stood out from the valence band) was on average 27% shallower in HSE06 than a measured state that grows with H but may be OH's, and 3 to 6% deeper in HISS and DD-PBE0. Five of hydrogen's harmonic wavenumbers in crystalline ZnO and In₂O₃ were 5.3% from measured ones in r²SCAN (root mean square, with the stretches' anharmonicity taken out), which just misses our bar of 5%. HSE06's gap of amorphous InGaZnO₄ is 21% under measured ones, and DD-PBE0's and HISS's are 8 to 9% over."], "members": [{"member": "In:Ga:Zn = 1:1:0, cooled at 10 K/ps", "note": "Over 30 of 32 sites, with a standard error of about 0.07. At 11 of those 30 sites it rests on a form that is shallow in r²SCAN, with a filled level over the conduction edge or within 0.3 eV of it, and half or more of such forms ionised in a larger cell.", "r²SCAN": -0.39, "HSE06": -0.45, "DD-PBE0": -0.41, "HISS": -0.27, "HSE06, relaxed": -0.45}, {"member": "In:Ga:Zn = 2:2:1, cooled at 10 K/ps", "note": "Over 29 of 32 sites, with a standard error of about 0.07. At 8 of those 29 sites it rests on a form that is shallow in r²SCAN, with a filled level over the conduction edge or within 0.3 eV of it, and half or more of such forms ionised in a larger cell.", "r²SCAN": -0.58, "HSE06": -0.64, "DD-PBE0": -0.61, "HISS": -0.5, "HSE06, relaxed": -0.64}, {"member": "In:Ga:Zn = 1:1:1, cooled at 10 K/ps", "note": "Over 57 of 64 sites, with a standard error of about 0.06. At 23 of those 57 sites it rests on a form that is shallow in r²SCAN, with a filled level over the conduction edge or within 0.3 eV of it, and half or more of such forms ionised in a larger cell.", "r²SCAN": -0.36, "HSE06": -0.43, "DD-PBE0": -0.4, "HISS": -0.29, "HSE06, relaxed": -0.44}, {"member": "In:Ga:Zn = 1:1:2, cooled at 30 K/ps", "note": "Over 31 of 32 sites, with a standard error of about 0.06. At 17 of those 31 sites it rests on a form that is shallow in r²SCAN, with a filled level over the conduction edge or within 0.3 eV of it, and half or more of such forms ionised in a larger cell.", "r²SCAN": -0.44, "HSE06": -0.46, "DD-PBE0": -0.42, "HISS": -0.25, "HSE06, relaxed": -0.48}, {"member": "In:Ga:Zn = 1:1:4, cooled at 10 K/ps", "note": "Over 22 of 24 sites, with a standard error of about 0.08. At 15 of those 22 sites it rests on a form that is shallow in r²SCAN, with a filled level over the conduction edge or within 0.3 eV of it, and half or more of such forms ionised in a larger cell.", "r²SCAN": -0.37, "HSE06": -0.46, "DD-PBE0": -0.43, "HISS": -0.34, "HSE06, relaxed": -0.46}], "agreement": {"margin": 0.12, "all methods": {"on_each_member's_sign": {"agree": 5, "disagree": 0}, "on_each_pair's_order": {"agree": 4, "disagree": 0, "too_close_to_tell": 6}}, "HSE06 against r²SCAN": {"on_each_member's_sign": {"agree": 5, "disagree": 0}, "on_each_pair's_order": {"agree": 4, "disagree": 0, "too_close_to_tell": 6}, "mean_difference": -0.06, "mean_absolute_difference_as_percent_of_the_mean_size": 14.0, "mean_absolute_difference_in_changes_between_members_as_percent_of_their_mean_size": null}, "DD-PBE0 against r²SCAN": {"on_each_member's_sign": {"agree": 5, "disagree": 0}, "on_each_pair's_order": {"agree": 4, "disagree": 0, "too_close_to_tell": 6}, "mean_difference": -0.026, "mean_absolute_difference_as_percent_of_the_mean_size": 7.9, "mean_absolute_difference_in_changes_between_members_as_percent_of_their_mean_size": null}, "HISS against r²SCAN": {"on_each_member's_sign": {"agree": 5, "disagree": 0}, "on_each_pair's_order": {"agree": 4, "disagree": 0, "too_close_to_tell": 6}, "mean_difference": 0.098, "mean_absolute_difference_as_percent_of_the_mean_size": 22.9, "mean_absolute_difference_in_changes_between_members_as_percent_of_their_mean_size": null}, "HSE06, relaxed against r²SCAN": {"on_each_member's_sign": {"agree": 5, "disagree": 0}, "on_each_pair's_order": {"agree": 4, "disagree": 0, "too_close_to_tell": 6}, "mean_difference": -0.066, "mean_absolute_difference_as_percent_of_the_mean_size": 15.4, "mean_absolute_difference_in_changes_between_members_as_percent_of_their_mean_size": null}}}, {"quantity": "the mean over sites of the barrier of the lowest hop found at charge +1 (the proton moves to another O), in eV", "methods_and_checks": ["Plane-wave PAW DFT, in periodic amorphous cells of about 72 metal atoms that a learned potential quenched and r²SCAN relaxed. r²SCAN found the structures, and the hybrids are single points there. DD-PBE0 has 1/ε∞ of exact exchange, and HISS is a double range-separated hybrid. \"HSE06, relaxed\" is no single point, but has each structure converged again in HSE06. At each charge DFT relaxed starting structures about the site, and for a full shell that stayed there a learned potential proposed more. The lowest form at the site was taken, which needn't be the lowest in the cell. Where hops were searched, it then settled, step by step, into any lower minimum that it reaches with its electrons kept, either over less than 0.2 eV or, if that minimum is no hop away, by a way no higher than its lowest hop. Values are for the settled form unless they say otherwise. H was searched throughout one sphere, of radius 3.5 Å about an O, so its forms lie at different places. At +1 it's a hydroxyl. At −1 it was searched as H⁻ on metal, and separately as a hydroxyl beside two electrons that metals trap within 4.2 Å of the H, and a level takes the lower of those in each method unless it says otherwise. That second search mostly began by drawing two metals together as the O between them made way. It had no learned potential, hops or settling, so how fast its form arises is unknown, and charge 0 wasn't started from it. A hop moves an O or H by over 1.5 Å to another site, or changes what an H is bonded to. It keeps any trapped electrons at every minimum and saddle on its way, and in r²SCAN has a barrier back of at least 0.15 eV. Its barrier is r²SCAN's highest saddle over the start, with no zero-point energy or correction for images. Where it has several, those within 0.1 eV of that one were tested too, and some lower ones, as where its prefactor is large. Its rate adds the waiting time over any of them that lengthens the wait by a quarter or more in some method. An untested one may still be the slowest. A rate is along that one way, and counts no time in any minimum but the start. A hop's end may fall further. A single hop may be undone, so these aren't the activation energies of diffusion. A hop is a site's lowest of its sort in r²SCAN, even where the defect would sooner ionise. A site has no value where none of that sort was converged, and may have none where its search suggests a lower one, so those that have one needn't be typical. Nor has it one in a method in which the hop is shallow, with a filled level at its start or a counted saddle over the conduction edge or within 0.3 eV of it. Two sites of a cell that give the same values, as where they lead to one form, count once. The methods share their sites, so they can agree on a difference that is only the sites' scatter, and the margin is only about one standard error of a difference. Against the RPA at the same structures, 36 barriers of defects with H were on average 12% lower in r²SCAN, and 7 to 8% in HSE06 and DD-PBE0, while HISS's scattered by 12%. For 24 of bare vacancies, the root mean square difference was 5% in HSE06 and DD-PBE0, 10% in r²SCAN and 14% in HISS. Converged again in cells eight times as large, in r²SCAN at the lower cutoff, 61 barriers moved by 0.10 eV (root mean square; 12% of their mean), and most where the defect rearranges the film widely. Nine more had saddles whose filled level lay over r²SCAN's conduction edge or within 0.3 eV of it, and at least four of those ionised. Even with their electrons kept at the defect, the nine fell by 25% on average (17% in HSE06 at those structures), and two by over 75%. We found no measurement of single hops in a film, or of H⁻'s, so only H⁺'s long-range diffusion was tested. For H⁺ in crystalline In₂O₃, HSE06's diffusivity at 450 °C was 6 times the measured one, within our bar of 30 times, but its activation energy was 44% (0.21 eV) too high, which misses our bar of 25%. In amorphous InGaZnO₄, HSE06's diffusivity (a geometric mean of eight cells) was off from four measured ones by a factor of 12 (from the logarithms' root mean square), within the bar of 30, being about 12 times too low at 100 °C and 19 times too high at 400. Its activation energy was 54% (0.44 eV) over the slope through those four, which misses the bar of 25%, and the other methods' were 46 to 68% over. The search was widened after the first comparison, in which HSE06 had a factor of 14 and 61%. The four are from one study, by way of a later paper's figure, of films rich in H whose ratio we took to be 1:1:1, and don't lie on one line: deuterium's slope up to 200 °C is 0.89 eV, and H's from 300 °C is 1.29. In crystalline ZnO, where we set no bar as measured slopes disagree, HSE06's diffusivity at 300 °C was about 85 times two measured ones, which traps may lower. Models of films' anneals and transistors' drift that were built on like calculations have missed their tests against measurements."], "members": [{"member": "In:Ga:Zn = 1:1:0, cooled at 10 K/ps", "note": "Over 29 of 32 sites, with a standard error of about 0.06.", "r²SCAN": 0.69, "HSE06": 0.72, "DD-PBE0": 0.74, "HISS": 0.81, "HSE06, relaxed": 0.72}, {"member": "In:Ga:Zn = 2:2:1, cooled at 10 K/ps", "note": "Over 30 of 32 sites, with a standard error of about 0.04.", "r²SCAN": 0.66, "HSE06": 0.67, "DD-PBE0": 0.68, "HISS": 0.73, "HSE06, relaxed": 0.66}, {"member": "In:Ga:Zn = 1:1:1, cooled at 10 K/ps", "note": "Over 54 of 64 sites, with a standard error of about 0.03.", "r²SCAN": 0.62, "HSE06": 0.65, "DD-PBE0": 0.67, "HISS": 0.73, "HSE06, relaxed": 0.65}, {"member": "In:Ga:Zn = 1:1:2, cooled at 30 K/ps", "note": "Over 28 of 32 sites, with a standard error of about 0.05.", "r²SCAN": 0.66, "HSE06": 0.68, "DD-PBE0": 0.7, "HISS": 0.75, "HSE06, relaxed": 0.68}, {"member": "In:Ga:Zn = 1:1:4, cooled at 10 K/ps", "note": "Over 21 of 24 sites, with a standard error of about 0.05.", "r²SCAN": 0.59, "HSE06": 0.62, "DD-PBE0": 0.63, "HISS": 0.67, "HSE06, relaxed": 0.62}], "agreement": {"margin": 0.08, "all methods": {"on_each_member's_sign": {"agree": 5, "disagree": 0}, "on_each_pair's_order": {"agree": 1, "disagree": 0, "too_close_to_tell": 9}}, "HSE06 against r²SCAN": {"on_each_member's_sign": {"agree": 5, "disagree": 0}, "on_each_pair's_order": {"agree": 1, "disagree": 0, "too_close_to_tell": 9}, "mean_difference": 0.024, "mean_absolute_difference_as_percent_of_the_mean_size": 3.7, "mean_absolute_difference_in_changes_between_members_as_percent_of_their_mean_size": null}, "DD-PBE0 against r²SCAN": {"on_each_member's_sign": {"agree": 5, "disagree": 0}, "on_each_pair's_order": {"agree": 1, "disagree": 0, "too_close_to_tell": 9}, "mean_difference": 0.04, "mean_absolute_difference_as_percent_of_the_mean_size": 6.2, "mean_absolute_difference_in_changes_between_members_as_percent_of_their_mean_size": null}, "HISS against r²SCAN": {"on_each_member's_sign": {"agree": 5, "disagree": 0}, "on_each_pair's_order": {"agree": 1, "disagree": 0, "too_close_to_tell": 9}, "mean_difference": 0.094, "mean_absolute_difference_as_percent_of_the_mean_size": 14.6, "mean_absolute_difference_in_changes_between_members_as_percent_of_their_mean_size": null}, "HSE06, relaxed against r²SCAN": {"on_each_member's_sign": {"agree": 5, "disagree": 0}, "on_each_pair's_order": {"agree": 1, "disagree": 0, "too_close_to_tell": 9}, "mean_difference": 0.022, "mean_absolute_difference_as_percent_of_the_mean_size": 3.4, "mean_absolute_difference_in_changes_between_members_as_percent_of_their_mean_size": null}}}, {"quantity": "the mean over sites of log10 of the rate per second of the lowest hop found at charge +1 (the proton moves to another O), at 400 °C", "methods_and_checks": ["Plane-wave PAW DFT, in periodic amorphous cells of about 72 metal atoms that a learned potential quenched and r²SCAN relaxed. r²SCAN found the structures, and the hybrids are single points there. DD-PBE0 has 1/ε∞ of exact exchange, and HISS is a double range-separated hybrid. \"HSE06, relaxed\" is no single point, but has each structure converged again in HSE06. At each charge DFT relaxed starting structures about the site, and for a full shell that stayed there a learned potential proposed more. The lowest form at the site was taken, which needn't be the lowest in the cell. Where hops were searched, it then settled, step by step, into any lower minimum that it reaches with its electrons kept, either over less than 0.2 eV or, if that minimum is no hop away, by a way no higher than its lowest hop. Values are for the settled form unless they say otherwise. H was searched throughout one sphere, of radius 3.5 Å about an O, so its forms lie at different places. At +1 it's a hydroxyl. At −1 it was searched as H⁻ on metal, and separately as a hydroxyl beside two electrons that metals trap within 4.2 Å of the H, and a level takes the lower of those in each method unless it says otherwise. That second search mostly began by drawing two metals together as the O between them made way. It had no learned potential, hops or settling, so how fast its form arises is unknown, and charge 0 wasn't started from it. A hop moves an O or H by over 1.5 Å to another site, or changes what an H is bonded to. It keeps any trapped electrons at every minimum and saddle on its way, and in r²SCAN has a barrier back of at least 0.15 eV. Its barrier is r²SCAN's highest saddle over the start, with no zero-point energy or correction for images. Where it has several, those within 0.1 eV of that one were tested too, and some lower ones, as where its prefactor is large. Its rate adds the waiting time over any of them that lengthens the wait by a quarter or more in some method. An untested one may still be the slowest. A rate is along that one way, and counts no time in any minimum but the start. A hop's end may fall further. A single hop may be undone, so these aren't the activation energies of diffusion. A hop is a site's lowest of its sort in r²SCAN, even where the defect would sooner ionise. A site has no value where none of that sort was converged, and may have none where its search suggests a lower one, so those that have one needn't be typical. Nor has it one in a method in which the hop is shallow, with a filled level at its start or a counted saddle over the conduction edge or within 0.3 eV of it. Rates are from harmonic transition-state theory with quantum modes and no thermal expansion, times Skodje and Truhlar's tunnelling factor for a parabolic barrier. A prefactor is one saddle's rate divided by exp(−barrier/kT), so it includes the zero-point energy, which the barrier leaves out. Every method's rate has r²SCAN's prefactor, in which any other mode within 15 cm⁻¹ of zero counts as 15. Two sites of a cell that give the same values, as where they lead to one form, count once. The methods share their sites, so they can agree on a difference that is only the sites' scatter, and the margin is only about one standard error of a difference. Against the RPA at the same structures, 36 barriers of defects with H were on average 12% lower in r²SCAN, and 7 to 8% in HSE06 and DD-PBE0, while HISS's scattered by 12%. For 24 of bare vacancies, the root mean square difference was 5% in HSE06 and DD-PBE0, 10% in r²SCAN and 14% in HISS. Converged again in cells eight times as large, in r²SCAN at the lower cutoff, 61 barriers moved by 0.10 eV (root mean square; 12% of their mean), and most where the defect rearranges the film widely. Nine more had saddles whose filled level lay over r²SCAN's conduction edge or within 0.3 eV of it, and at least four of those ionised. Even with their electrons kept at the defect, the nine fell by 25% on average (17% in HSE06 at those structures), and two by over 75%. We found no measurement of single hops in a film, or of H⁻'s, so only H⁺'s long-range diffusion was tested. For H⁺ in crystalline In₂O₃, HSE06's diffusivity at 450 °C was 6 times the measured one, within our bar of 30 times, but its activation energy was 44% (0.21 eV) too high, which misses our bar of 25%. In amorphous InGaZnO₄, HSE06's diffusivity (a geometric mean of eight cells) was off from four measured ones by a factor of 12 (from the logarithms' root mean square), within the bar of 30, being about 12 times too low at 100 °C and 19 times too high at 400. Its activation energy was 54% (0.44 eV) over the slope through those four, which misses the bar of 25%, and the other methods' were 46 to 68% over. The search was widened after the first comparison, in which HSE06 had a factor of 14 and 61%. The four are from one study, by way of a later paper's figure, of films rich in H whose ratio we took to be 1:1:1, and don't lie on one line: deuterium's slope up to 200 °C is 0.89 eV, and H's from 300 °C is 1.29. In crystalline ZnO, where we set no bar as measured slopes disagree, HSE06's diffusivity at 300 °C was about 85 times two measured ones, which traps may lower. Models of films' anneals and transistors' drift that were built on like calculations have missed their tests against measurements."], "members": [{"member": "In:Ga:Zn = 1:1:0, cooled at 10 K/ps", "note": "Over 29 of 32 sites, with a standard error of about 0.40.", "r²SCAN": 8.4, "HSE06": 8.2, "DD-PBE0": 8.1, "HISS": 7.5, "HSE06, relaxed": 8.2}, {"member": "In:Ga:Zn = 2:2:1, cooled at 10 K/ps", "note": "Over 30 of 32 sites, with a standard error of about 0.32. At 1 of the 32 sites the hop is too fast for the theory in some method, and the mean takes its formula's rate all the same, up to kT/h.", "r²SCAN": 8.7, "HSE06": 8.6, "DD-PBE0": 8.5, "HISS": 8.2, "HSE06, relaxed": 8.6}, {"member": "In:Ga:Zn = 1:1:1, cooled at 10 K/ps", "note": "Over 54 of 64 sites, with a standard error of about 0.24. At 1 of the 64 sites the hop is too fast for the theory in some method, and the mean takes its formula's rate all the same, up to kT/h.", "r²SCAN": 8.8, "HSE06": 8.6, "DD-PBE0": 8.5, "HISS": 8.0, "HSE06, relaxed": 8.6}, {"member": "In:Ga:Zn = 1:1:2, cooled at 30 K/ps", "note": "Over 27 of 32 sites, with a standard error of about 0.33. At 1 of the 32 sites the hop is too fast for the theory in some method, and the mean takes its formula's rate all the same, up to kT/h.", "r²SCAN": 8.7, "HSE06": 8.5, "DD-PBE0": 8.4, "HISS": 8.0, "HSE06, relaxed": 8.5}, {"member": "In:Ga:Zn = 1:1:4, cooled at 10 K/ps", "note": "Over 20 of 24 sites, with a standard error of about 0.38.", "r²SCAN": 9.2, "HSE06": 9.0, "DD-PBE0": 8.9, "HISS": 8.6, "HSE06, relaxed": 9.0}], "agreement": {"margin": 0.57, "all methods": {"on_each_member's_sign": {"agree": 5, "disagree": 0}, "on_each_pair's_order": {"agree": 1, "disagree": 0, "too_close_to_tell": 9}}, "HSE06 against r²SCAN": {"on_each_member's_sign": {"agree": 5, "disagree": 0}, "on_each_pair's_order": {"agree": 1, "disagree": 0, "too_close_to_tell": 9}, "mean_difference": -0.18, "mean_absolute_difference_as_percent_of_the_mean_size": 2.1, "mean_absolute_difference_in_changes_between_members_as_percent_of_their_mean_size": null}, "DD-PBE0 against r²SCAN": {"on_each_member's_sign": {"agree": 5, "disagree": 0}, "on_each_pair's_order": {"agree": 1, "disagree": 0, "too_close_to_tell": 9}, "mean_difference": -0.28, "mean_absolute_difference_as_percent_of_the_mean_size": 3.2, "mean_absolute_difference_in_changes_between_members_as_percent_of_their_mean_size": null}, "HISS against r²SCAN": {"on_each_member's_sign": {"agree": 5, "disagree": 0}, "on_each_pair's_order": {"agree": 1, "disagree": 0, "too_close_to_tell": 9}, "mean_difference": -0.7, "mean_absolute_difference_as_percent_of_the_mean_size": 8.0, "mean_absolute_difference_in_changes_between_members_as_percent_of_their_mean_size": null}, "HSE06, relaxed against r²SCAN": {"on_each_member's_sign": {"agree": 5, "disagree": 0}, "on_each_pair's_order": {"agree": 1, "disagree": 0, "too_close_to_tell": 9}, "mean_difference": -0.18, "mean_absolute_difference_as_percent_of_the_mean_size": 2.1, "mean_absolute_difference_in_changes_between_members_as_percent_of_their_mean_size": null}}}, {"quantity": "the mean over sites of the barrier of the lowest hop found at charge −1 (H moves among the metals), in eV", "methods_and_checks": ["Plane-wave PAW DFT, in periodic amorphous cells of about 72 metal atoms that a learned potential quenched and r²SCAN relaxed. r²SCAN found the structures, and the hybrids are single points there. DD-PBE0 has 1/ε∞ of exact exchange, and HISS is a double range-separated hybrid. \"HSE06, relaxed\" is no single point, but has each structure converged again in HSE06. At each charge DFT relaxed starting structures about the site, and for a full shell that stayed there a learned potential proposed more. The lowest form at the site was taken, which needn't be the lowest in the cell. Where hops were searched, it then settled, step by step, into any lower minimum that it reaches with its electrons kept, either over less than 0.2 eV or, if that minimum is no hop away, by a way no higher than its lowest hop. Values are for the settled form unless they say otherwise. H was searched throughout one sphere, of radius 3.5 Å about an O, so its forms lie at different places. At +1 it's a hydroxyl. At −1 it was searched as H⁻ on metal, and separately as a hydroxyl beside two electrons that metals trap within 4.2 Å of the H, and a level takes the lower of those in each method unless it says otherwise. That second search mostly began by drawing two metals together as the O between them made way. It had no learned potential, hops or settling, so how fast its form arises is unknown, and charge 0 wasn't started from it. A hop moves an O or H by over 1.5 Å to another site, or changes what an H is bonded to. It keeps any trapped electrons at every minimum and saddle on its way, and in r²SCAN has a barrier back of at least 0.15 eV. Its barrier is r²SCAN's highest saddle over the start, with no zero-point energy or correction for images. Where it has several, those within 0.1 eV of that one were tested too, and some lower ones, as where its prefactor is large. Its rate adds the waiting time over any of them that lengthens the wait by a quarter or more in some method. An untested one may still be the slowest. A rate is along that one way, and counts no time in any minimum but the start. A hop's end may fall further. A single hop may be undone, so these aren't the activation energies of diffusion. A hop is a site's lowest of its sort in r²SCAN, even where the defect would sooner ionise. A site has no value where none of that sort was converged, and may have none where its search suggests a lower one, so those that have one needn't be typical. Nor has it one in a method in which the hop is shallow, with a filled level at its start or a counted saddle over the conduction edge or within 0.3 eV of it. Two sites of a cell that give the same values, as where they lead to one form, count once. The methods share their sites, so they can agree on a difference that is only the sites' scatter, and the margin is only about one standard error of a difference. Against the RPA at the same structures, 36 barriers of defects with H were on average 12% lower in r²SCAN, and 7 to 8% in HSE06 and DD-PBE0, while HISS's scattered by 12%. For 24 of bare vacancies, the root mean square difference was 5% in HSE06 and DD-PBE0, 10% in r²SCAN and 14% in HISS. Converged again in cells eight times as large, in r²SCAN at the lower cutoff, 61 barriers moved by 0.10 eV (root mean square; 12% of their mean), and most where the defect rearranges the film widely. Nine more had saddles whose filled level lay over r²SCAN's conduction edge or within 0.3 eV of it, and at least four of those ionised. Even with their electrons kept at the defect, the nine fell by 25% on average (17% in HSE06 at those structures), and two by over 75%. We found no measurement of single hops in a film, or of H⁻'s, so only H⁺'s long-range diffusion was tested. For H⁺ in crystalline In₂O₃, HSE06's diffusivity at 450 °C was 6 times the measured one, within our bar of 30 times, but its activation energy was 44% (0.21 eV) too high, which misses our bar of 25%. In amorphous InGaZnO₄, HSE06's diffusivity (a geometric mean of eight cells) was off from four measured ones by a factor of 12 (from the logarithms' root mean square), within the bar of 30, being about 12 times too low at 100 °C and 19 times too high at 400. Its activation energy was 54% (0.44 eV) over the slope through those four, which misses the bar of 25%, and the other methods' were 46 to 68% over. The search was widened after the first comparison, in which HSE06 had a factor of 14 and 61%. The four are from one study, by way of a later paper's figure, of films rich in H whose ratio we took to be 1:1:1, and don't lie on one line: deuterium's slope up to 200 °C is 0.89 eV, and H's from 300 °C is 1.29. In crystalline ZnO, where we set no bar as measured slopes disagree, HSE06's diffusivity at 300 °C was about 85 times two measured ones, which traps may lower. Models of films' anneals and transistors' drift that were built on like calculations have missed their tests against measurements."], "members": [{"member": "In:Ga:Zn = 1:1:0, cooled at 10 K/ps", "note": "Over 28 of 32 sites, with a standard error of about 0.05. In r²SCAN the defect would probably ionise first at 4 of them.", "r²SCAN": 0.81, "HSE06": 0.84, "DD-PBE0": 0.86, "HISS": 0.95, "HSE06, relaxed": 0.84}, {"member": "In:Ga:Zn = 2:2:1, cooled at 10 K/ps", "note": "Over 27 of 32 sites, with a standard error of about 0.05. In r²SCAN the defect would probably ionise first at 2 of them.", "r²SCAN": 0.62, "HSE06": 0.62, "DD-PBE0": 0.63, "HISS": 0.68, "HSE06, relaxed": 0.62}, {"member": "In:Ga:Zn = 1:1:1, cooled at 10 K/ps", "note": "Over 51 of 64 sites, with a standard error of about 0.05. In r²SCAN the defect would probably ionise first at 7 of them.", "r²SCAN": 0.78, "HSE06": 0.8, "DD-PBE0": 0.81, "HISS": 0.86, "HSE06, relaxed": 0.8}, {"member": "In:Ga:Zn = 1:1:2, cooled at 30 K/ps", "note": "Over 30 of 32 sites, with a standard error of about 0.06. In r²SCAN the defect would probably ionise first at 3 of them.", "r²SCAN": 0.75, "HSE06": 0.78, "DD-PBE0": 0.8, "HISS": 0.86, "HSE06, relaxed": 0.79}, {"member": "In:Ga:Zn = 1:1:4, cooled at 10 K/ps", "note": "Over 21 of 24 sites, with a standard error of about 0.07. In r²SCAN the defect would probably ionise first at 2 of them.", "r²SCAN": 0.69, "HSE06": 0.72, "DD-PBE0": 0.73, "HISS": 0.77, "HSE06, relaxed": 0.72}], "agreement": {"margin": 0.1, "all methods": {"on_each_member's_sign": {"agree": 5, "disagree": 0}, "on_each_pair's_order": {"agree": 4, "disagree": 0, "too_close_to_tell": 6}}, "HSE06 against r²SCAN": {"on_each_member's_sign": {"agree": 5, "disagree": 0}, "on_each_pair's_order": {"agree": 4, "disagree": 0, "too_close_to_tell": 6}, "mean_difference": 0.022, "mean_absolute_difference_as_percent_of_the_mean_size": 3.0, "mean_absolute_difference_in_changes_between_members_as_percent_of_their_mean_size": null}, "DD-PBE0 against r²SCAN": {"on_each_member's_sign": {"agree": 5, "disagree": 0}, "on_each_pair's_order": {"agree": 4, "disagree": 0, "too_close_to_tell": 6}, "mean_difference": 0.036, "mean_absolute_difference_as_percent_of_the_mean_size": 4.9, "mean_absolute_difference_in_changes_between_members_as_percent_of_their_mean_size": null}, "HISS against r²SCAN": {"on_each_member's_sign": {"agree": 5, "disagree": 0}, "on_each_pair's_order": {"agree": 4, "disagree": 0, "too_close_to_tell": 6}, "mean_difference": 0.094, "mean_absolute_difference_as_percent_of_the_mean_size": 12.9, "mean_absolute_difference_in_changes_between_members_as_percent_of_their_mean_size": null}, "HSE06, relaxed against r²SCAN": {"on_each_member's_sign": {"agree": 5, "disagree": 0}, "on_each_pair's_order": {"agree": 4, "disagree": 0, "too_close_to_tell": 6}, "mean_difference": 0.024, "mean_absolute_difference_as_percent_of_the_mean_size": 3.3, "mean_absolute_difference_in_changes_between_members_as_percent_of_their_mean_size": null}}}, {"quantity": "the mean over sites of log10 of the rate per second of the lowest hop found at charge −1 (H moves among the metals), at 400 °C", "methods_and_checks": ["Plane-wave PAW DFT, in periodic amorphous cells of about 72 metal atoms that a learned potential quenched and r²SCAN relaxed. r²SCAN found the structures, and the hybrids are single points there. DD-PBE0 has 1/ε∞ of exact exchange, and HISS is a double range-separated hybrid. \"HSE06, relaxed\" is no single point, but has each structure converged again in HSE06. At each charge DFT relaxed starting structures about the site, and for a full shell that stayed there a learned potential proposed more. The lowest form at the site was taken, which needn't be the lowest in the cell. Where hops were searched, it then settled, step by step, into any lower minimum that it reaches with its electrons kept, either over less than 0.2 eV or, if that minimum is no hop away, by a way no higher than its lowest hop. Values are for the settled form unless they say otherwise. H was searched throughout one sphere, of radius 3.5 Å about an O, so its forms lie at different places. At +1 it's a hydroxyl. At −1 it was searched as H⁻ on metal, and separately as a hydroxyl beside two electrons that metals trap within 4.2 Å of the H, and a level takes the lower of those in each method unless it says otherwise. That second search mostly began by drawing two metals together as the O between them made way. It had no learned potential, hops or settling, so how fast its form arises is unknown, and charge 0 wasn't started from it. A hop moves an O or H by over 1.5 Å to another site, or changes what an H is bonded to. It keeps any trapped electrons at every minimum and saddle on its way, and in r²SCAN has a barrier back of at least 0.15 eV. Its barrier is r²SCAN's highest saddle over the start, with no zero-point energy or correction for images. Where it has several, those within 0.1 eV of that one were tested too, and some lower ones, as where its prefactor is large. Its rate adds the waiting time over any of them that lengthens the wait by a quarter or more in some method. An untested one may still be the slowest. A rate is along that one way, and counts no time in any minimum but the start. A hop's end may fall further. A single hop may be undone, so these aren't the activation energies of diffusion. A hop is a site's lowest of its sort in r²SCAN, even where the defect would sooner ionise. A site has no value where none of that sort was converged, and may have none where its search suggests a lower one, so those that have one needn't be typical. Nor has it one in a method in which the hop is shallow, with a filled level at its start or a counted saddle over the conduction edge or within 0.3 eV of it. Rates are from harmonic transition-state theory with quantum modes and no thermal expansion, times Skodje and Truhlar's tunnelling factor for a parabolic barrier. A prefactor is one saddle's rate divided by exp(−barrier/kT), so it includes the zero-point energy, which the barrier leaves out. Every method's rate has r²SCAN's prefactor, in which any other mode within 15 cm⁻¹ of zero counts as 15. Two sites of a cell that give the same values, as where they lead to one form, count once. The methods share their sites, so they can agree on a difference that is only the sites' scatter, and the margin is only about one standard error of a difference. Against the RPA at the same structures, 36 barriers of defects with H were on average 12% lower in r²SCAN, and 7 to 8% in HSE06 and DD-PBE0, while HISS's scattered by 12%. For 24 of bare vacancies, the root mean square difference was 5% in HSE06 and DD-PBE0, 10% in r²SCAN and 14% in HISS. Converged again in cells eight times as large, in r²SCAN at the lower cutoff, 61 barriers moved by 0.10 eV (root mean square; 12% of their mean), and most where the defect rearranges the film widely. Nine more had saddles whose filled level lay over r²SCAN's conduction edge or within 0.3 eV of it, and at least four of those ionised. Even with their electrons kept at the defect, the nine fell by 25% on average (17% in HSE06 at those structures), and two by over 75%. We found no measurement of single hops in a film, or of H⁻'s, so only H⁺'s long-range diffusion was tested. For H⁺ in crystalline In₂O₃, HSE06's diffusivity at 450 °C was 6 times the measured one, within our bar of 30 times, but its activation energy was 44% (0.21 eV) too high, which misses our bar of 25%. In amorphous InGaZnO₄, HSE06's diffusivity (a geometric mean of eight cells) was off from four measured ones by a factor of 12 (from the logarithms' root mean square), within the bar of 30, being about 12 times too low at 100 °C and 19 times too high at 400. Its activation energy was 54% (0.44 eV) over the slope through those four, which misses the bar of 25%, and the other methods' were 46 to 68% over. The search was widened after the first comparison, in which HSE06 had a factor of 14 and 61%. The four are from one study, by way of a later paper's figure, of films rich in H whose ratio we took to be 1:1:1, and don't lie on one line: deuterium's slope up to 200 °C is 0.89 eV, and H's from 300 °C is 1.29. In crystalline ZnO, where we set no bar as measured slopes disagree, HSE06's diffusivity at 300 °C was about 85 times two measured ones, which traps may lower. Models of films' anneals and transistors' drift that were built on like calculations have missed their tests against measurements."], "members": [{"member": "In:Ga:Zn = 1:1:0, cooled at 10 K/ps", "note": "Over 27 of 32 sites, with a standard error of about 0.44. In r²SCAN the defect would probably ionise first at 4 of them.", "r²SCAN": 7.4, "HSE06": 7.1, "DD-PBE0": 7.0, "HISS": 6.2, "HSE06, relaxed": 7.1}, {"member": "In:Ga:Zn = 2:2:1, cooled at 10 K/ps", "note": "Over 26 of 32 sites, with a standard error of about 0.35. In r²SCAN the defect would probably ionise first at 1 of them.", "r²SCAN": 8.5, "HSE06": 8.4, "DD-PBE0": 8.3, "HISS": 8.0, "HSE06, relaxed": 8.4}, {"member": "In:Ga:Zn = 1:1:1, cooled at 10 K/ps", "note": "Over 51 of 64 sites, with a standard error of about 0.33. In r²SCAN the defect would probably ionise first at 7 of them.", "r²SCAN": 7.4, "HSE06": 7.2, "DD-PBE0": 7.2, "HISS": 6.7, "HSE06, relaxed": 7.2}, {"member": "In:Ga:Zn = 1:1:2, cooled at 30 K/ps", "note": "Over 30 of 32 sites, with a standard error of about 0.47. In r²SCAN the defect would probably ionise first at 3 of them.", "r²SCAN": 7.7, "HSE06": 7.4, "DD-PBE0": 7.3, "HISS": 6.8, "HSE06, relaxed": 7.4}, {"member": "In:Ga:Zn = 1:1:4, cooled at 10 K/ps", "note": "Over 21 of 24 sites, with a standard error of about 0.47. In r²SCAN the defect would probably ionise first at 2 of them.", "r²SCAN": 7.8, "HSE06": 7.7, "DD-PBE0": 7.6, "HISS": 7.2, "HSE06, relaxed": 7.6}], "agreement": {"margin": 0.67, "all methods": {"on_each_member's_sign": {"agree": 5, "disagree": 0}, "on_each_pair's_order": {"agree": 4, "disagree": 0, "too_close_to_tell": 6}}, "HSE06 against r²SCAN": {"on_each_member's_sign": {"agree": 5, "disagree": 0}, "on_each_pair's_order": {"agree": 4, "disagree": 0, "too_close_to_tell": 6}, "mean_difference": -0.2, "mean_absolute_difference_as_percent_of_the_mean_size": 2.6, "mean_absolute_difference_in_changes_between_members_as_percent_of_their_mean_size": null}, "DD-PBE0 against r²SCAN": {"on_each_member's_sign": {"agree": 5, "disagree": 0}, "on_each_pair's_order": {"agree": 4, "disagree": 0, "too_close_to_tell": 6}, "mean_difference": -0.28, "mean_absolute_difference_as_percent_of_the_mean_size": 3.6, "mean_absolute_difference_in_changes_between_members_as_percent_of_their_mean_size": null}, "HISS against r²SCAN": {"on_each_member's_sign": {"agree": 5, "disagree": 0}, "on_each_pair's_order": {"agree": 4, "disagree": 0, "too_close_to_tell": 6}, "mean_difference": -0.78, "mean_absolute_difference_as_percent_of_the_mean_size": 10.1, "mean_absolute_difference_in_changes_between_members_as_percent_of_their_mean_size": null}, "HSE06, relaxed against r²SCAN": {"on_each_member's_sign": {"agree": 5, "disagree": 0}, "on_each_pair's_order": {"agree": 4, "disagree": 0, "too_close_to_tell": 6}, "mean_difference": -0.22, "mean_absolute_difference_as_percent_of_the_mean_size": 2.8, "mean_absolute_difference_in_changes_between_members_as_percent_of_their_mean_size": null}}}, {"quantity": "the mean over sites of the barrier of the lowest hop found at charge −1 (from H on metal to a hydroxyl), in eV", "methods_and_checks": ["Plane-wave PAW DFT, in periodic amorphous cells of about 72 metal atoms that a learned potential quenched and r²SCAN relaxed. r²SCAN found the structures, and the hybrids are single points there. DD-PBE0 has 1/ε∞ of exact exchange, and HISS is a double range-separated hybrid. \"HSE06, relaxed\" is no single point, but has each structure converged again in HSE06. At each charge DFT relaxed starting structures about the site, and for a full shell that stayed there a learned potential proposed more. The lowest form at the site was taken, which needn't be the lowest in the cell. Where hops were searched, it then settled, step by step, into any lower minimum that it reaches with its electrons kept, either over less than 0.2 eV or, if that minimum is no hop away, by a way no higher than its lowest hop. Values are for the settled form unless they say otherwise. H was searched throughout one sphere, of radius 3.5 Å about an O, so its forms lie at different places. At +1 it's a hydroxyl. At −1 it was searched as H⁻ on metal, and separately as a hydroxyl beside two electrons that metals trap within 4.2 Å of the H, and a level takes the lower of those in each method unless it says otherwise. That second search mostly began by drawing two metals together as the O between them made way. It had no learned potential, hops or settling, so how fast its form arises is unknown, and charge 0 wasn't started from it. A hop moves an O or H by over 1.5 Å to another site, or changes what an H is bonded to. It keeps any trapped electrons at every minimum and saddle on its way, and in r²SCAN has a barrier back of at least 0.15 eV. Its barrier is r²SCAN's highest saddle over the start, with no zero-point energy or correction for images. Where it has several, those within 0.1 eV of that one were tested too, and some lower ones, as where its prefactor is large. Its rate adds the waiting time over any of them that lengthens the wait by a quarter or more in some method. An untested one may still be the slowest. A rate is along that one way, and counts no time in any minimum but the start. A hop's end may fall further. A single hop may be undone, so these aren't the activation energies of diffusion. A hop is a site's lowest of its sort in r²SCAN, even where the defect would sooner ionise. A site has no value where none of that sort was converged, and may have none where its search suggests a lower one, so those that have one needn't be typical. Nor has it one in a method in which the hop is shallow, with a filled level at its start or a counted saddle over the conduction edge or within 0.3 eV of it. Two sites of a cell that give the same values, as where they lead to one form, count once. The methods share their sites, so they can agree on a difference that is only the sites' scatter, and the margin is only about one standard error of a difference. Against the RPA at the same structures, 36 barriers of defects with H were on average 12% lower in r²SCAN, and 7 to 8% in HSE06 and DD-PBE0, while HISS's scattered by 12%. For 24 of bare vacancies, the root mean square difference was 5% in HSE06 and DD-PBE0, 10% in r²SCAN and 14% in HISS. Converged again in cells eight times as large, in r²SCAN at the lower cutoff, 61 barriers moved by 0.10 eV (root mean square; 12% of their mean), and most where the defect rearranges the film widely. Nine more had saddles whose filled level lay over r²SCAN's conduction edge or within 0.3 eV of it, and at least four of those ionised. Even with their electrons kept at the defect, the nine fell by 25% on average (17% in HSE06 at those structures), and two by over 75%. We found no measurement of single hops in a film, or of H⁻'s, so only H⁺'s long-range diffusion was tested. For H⁺ in crystalline In₂O₃, HSE06's diffusivity at 450 °C was 6 times the measured one, within our bar of 30 times, but its activation energy was 44% (0.21 eV) too high, which misses our bar of 25%. In amorphous InGaZnO₄, HSE06's diffusivity (a geometric mean of eight cells) was off from four measured ones by a factor of 12 (from the logarithms' root mean square), within the bar of 30, being about 12 times too low at 100 °C and 19 times too high at 400. Its activation energy was 54% (0.44 eV) over the slope through those four, which misses the bar of 25%, and the other methods' were 46 to 68% over. The search was widened after the first comparison, in which HSE06 had a factor of 14 and 61%. The four are from one study, by way of a later paper's figure, of films rich in H whose ratio we took to be 1:1:1, and don't lie on one line: deuterium's slope up to 200 °C is 0.89 eV, and H's from 300 °C is 1.29. In crystalline ZnO, where we set no bar as measured slopes disagree, HSE06's diffusivity at 300 °C was about 85 times two measured ones, which traps may lower. Models of films' anneals and transistors' drift that were built on like calculations have missed their tests against measurements."], "members": [{"member": "In:Ga:Zn = 1:1:0, cooled at 10 K/ps", "note": "Over 9 of 32 sites, with a standard error of about 0.15. In r²SCAN the defect would probably ionise first at 2 of them, and the hop is shallow at 2 of them, where a larger cell would probably lower its barrier.", "HSE06": 1.15, "DD-PBE0": 1.19, "HISS": 1.36, "HSE06, relaxed": 1.14}, {"member": "In:Ga:Zn = 2:2:1, cooled at 10 K/ps", "note": "Over 11 of 32 sites, with a standard error of about 0.07. In r²SCAN the defect would probably ionise first at 1 of them, and the hop is shallow at 7 of them, where a larger cell would probably lower its barrier.", "HSE06": 1.21, "DD-PBE0": 1.26, "HISS": 1.44, "HSE06, relaxed": 1.21}, {"member": "In:Ga:Zn = 1:1:1, cooled at 10 K/ps", "note": "Over 21 of 64 sites, with a standard error of about 0.10. In r²SCAN the defect would probably ionise first at 3 of them, and the hop is shallow at 12 of them, where a larger cell would probably lower its barrier.", "HSE06": 1.22, "DD-PBE0": 1.26, "HISS": 1.39, "HSE06, relaxed": 1.22}, {"member": "In:Ga:Zn = 1:1:2, cooled at 30 K/ps", "note": "Over 10 of 32 sites, with a standard error of about 0.11. In r²SCAN the defect would probably ionise first at 2 of them, and the hop is shallow at 8 of them, where a larger cell would probably lower its barrier.", "HSE06": 1.27, "DD-PBE0": 1.31, "HISS": 1.47, "HSE06, relaxed": 1.26}, {"member": "In:Ga:Zn = 1:1:4, cooled at 10 K/ps", "note": "Over 11 of 24 sites, with a standard error of about 0.07. In r²SCAN the defect would probably ionise first at 2 of them, and the hop is shallow at 7 of them, where a larger cell would probably lower its barrier.", "HSE06": 1.17, "DD-PBE0": 1.2, "HISS": 1.35, "HSE06, relaxed": 1.16}], "agreement": {"margin": 0.21, "all methods": {"on_each_member's_sign": {"agree": 5, "disagree": 0}, "on_each_pair's_order": {"agree": 0, "disagree": 0, "too_close_to_tell": 10}}, "DD-PBE0 against HSE06": {"on_each_member's_sign": {"agree": 5, "disagree": 0}, "on_each_pair's_order": {"agree": 0, "disagree": 0, "too_close_to_tell": 10}, "mean_difference": 0.04, "mean_absolute_difference_as_percent_of_the_mean_size": 3.3, "mean_absolute_difference_in_changes_between_members_as_percent_of_their_mean_size": null}, "HISS against HSE06": {"on_each_member's_sign": {"agree": 5, "disagree": 0}, "on_each_pair's_order": {"agree": 0, "disagree": 0, "too_close_to_tell": 10}, "mean_difference": 0.198, "mean_absolute_difference_as_percent_of_the_mean_size": 16.4, "mean_absolute_difference_in_changes_between_members_as_percent_of_their_mean_size": null}, "HSE06, relaxed against HSE06": {"on_each_member's_sign": {"agree": 5, "disagree": 0}, "on_each_pair's_order": {"agree": 0, "disagree": 0, "too_close_to_tell": 10}, "mean_difference": -0.006, "mean_absolute_difference_as_percent_of_the_mean_size": 0.5, "mean_absolute_difference_in_changes_between_members_as_percent_of_their_mean_size": null}}}, {"quantity": "the mean over sites of log10 of the rate per second of the lowest hop found at charge −1 (from H on metal to a hydroxyl), at 400 °C", "methods_and_checks": ["Plane-wave PAW DFT, in periodic amorphous cells of about 72 metal atoms that a learned potential quenched and r²SCAN relaxed. r²SCAN found the structures, and the hybrids are single points there. DD-PBE0 has 1/ε∞ of exact exchange, and HISS is a double range-separated hybrid. \"HSE06, relaxed\" is no single point, but has each structure converged again in HSE06. At each charge DFT relaxed starting structures about the site, and for a full shell that stayed there a learned potential proposed more. The lowest form at the site was taken, which needn't be the lowest in the cell. Where hops were searched, it then settled, step by step, into any lower minimum that it reaches with its electrons kept, either over less than 0.2 eV or, if that minimum is no hop away, by a way no higher than its lowest hop. Values are for the settled form unless they say otherwise. H was searched throughout one sphere, of radius 3.5 Å about an O, so its forms lie at different places. At +1 it's a hydroxyl. At −1 it was searched as H⁻ on metal, and separately as a hydroxyl beside two electrons that metals trap within 4.2 Å of the H, and a level takes the lower of those in each method unless it says otherwise. That second search mostly began by drawing two metals together as the O between them made way. It had no learned potential, hops or settling, so how fast its form arises is unknown, and charge 0 wasn't started from it. A hop moves an O or H by over 1.5 Å to another site, or changes what an H is bonded to. It keeps any trapped electrons at every minimum and saddle on its way, and in r²SCAN has a barrier back of at least 0.15 eV. Its barrier is r²SCAN's highest saddle over the start, with no zero-point energy or correction for images. Where it has several, those within 0.1 eV of that one were tested too, and some lower ones, as where its prefactor is large. Its rate adds the waiting time over any of them that lengthens the wait by a quarter or more in some method. An untested one may still be the slowest. A rate is along that one way, and counts no time in any minimum but the start. A hop's end may fall further. A single hop may be undone, so these aren't the activation energies of diffusion. A hop is a site's lowest of its sort in r²SCAN, even where the defect would sooner ionise. A site has no value where none of that sort was converged, and may have none where its search suggests a lower one, so those that have one needn't be typical. Nor has it one in a method in which the hop is shallow, with a filled level at its start or a counted saddle over the conduction edge or within 0.3 eV of it. Rates are from harmonic transition-state theory with quantum modes and no thermal expansion, times Skodje and Truhlar's tunnelling factor for a parabolic barrier. A prefactor is one saddle's rate divided by exp(−barrier/kT), so it includes the zero-point energy, which the barrier leaves out. Every method's rate has r²SCAN's prefactor, in which any other mode within 15 cm⁻¹ of zero counts as 15. Two sites of a cell that give the same values, as where they lead to one form, count once. The methods share their sites, so they can agree on a difference that is only the sites' scatter, and the margin is only about one standard error of a difference. Against the RPA at the same structures, 36 barriers of defects with H were on average 12% lower in r²SCAN, and 7 to 8% in HSE06 and DD-PBE0, while HISS's scattered by 12%. For 24 of bare vacancies, the root mean square difference was 5% in HSE06 and DD-PBE0, 10% in r²SCAN and 14% in HISS. Converged again in cells eight times as large, in r²SCAN at the lower cutoff, 61 barriers moved by 0.10 eV (root mean square; 12% of their mean), and most where the defect rearranges the film widely. Nine more had saddles whose filled level lay over r²SCAN's conduction edge or within 0.3 eV of it, and at least four of those ionised. Even with their electrons kept at the defect, the nine fell by 25% on average (17% in HSE06 at those structures), and two by over 75%. We found no measurement of single hops in a film, or of H⁻'s, so only H⁺'s long-range diffusion was tested. For H⁺ in crystalline In₂O₃, HSE06's diffusivity at 450 °C was 6 times the measured one, within our bar of 30 times, but its activation energy was 44% (0.21 eV) too high, which misses our bar of 25%. In amorphous InGaZnO₄, HSE06's diffusivity (a geometric mean of eight cells) was off from four measured ones by a factor of 12 (from the logarithms' root mean square), within the bar of 30, being about 12 times too low at 100 °C and 19 times too high at 400. Its activation energy was 54% (0.44 eV) over the slope through those four, which misses the bar of 25%, and the other methods' were 46 to 68% over. The search was widened after the first comparison, in which HSE06 had a factor of 14 and 61%. The four are from one study, by way of a later paper's figure, of films rich in H whose ratio we took to be 1:1:1, and don't lie on one line: deuterium's slope up to 200 °C is 0.89 eV, and H's from 300 °C is 1.29. In crystalline ZnO, where we set no bar as measured slopes disagree, HSE06's diffusivity at 300 °C was about 85 times two measured ones, which traps may lower. Models of films' anneals and transistors' drift that were built on like calculations have missed their tests against measurements."], "members": [{"member": "In:Ga:Zn = 1:1:0, cooled at 10 K/ps", "note": "Over 9 of 32 sites, with a standard error of about 0.93. In r²SCAN the defect would probably ionise first at 2 of them, and the hop is shallow at 2 of them, where a larger cell would probably lower its barrier.", "HSE06": 5.4, "DD-PBE0": 5.1, "HISS": 3.8, "HSE06, relaxed": 5.5}, {"member": "In:Ga:Zn = 2:2:1, cooled at 10 K/ps", "note": "Over 11 of 32 sites, with a standard error of about 0.54. In r²SCAN the defect would probably ionise first at 1 of them, and the hop is shallow at 7 of them, where a larger cell would probably lower its barrier.", "HSE06": 5.0, "DD-PBE0": 4.7, "HISS": 3.3, "HSE06, relaxed": 5.0}, {"member": "In:Ga:Zn = 1:1:1, cooled at 10 K/ps", "note": "Over 20 of 64 sites, with a standard error of about 0.67. In r²SCAN the defect would probably ionise first at 3 of them, and the hop is shallow at 12 of them, where a larger cell would probably lower its barrier.", "HSE06": 4.8, "DD-PBE0": 4.6, "HISS": 3.6, "HSE06, relaxed": 4.9}, {"member": "In:Ga:Zn = 1:1:2, cooled at 30 K/ps", "note": "Over 10 of 32 sites, with a standard error of about 0.80. In r²SCAN the defect would probably ionise first at 2 of them, and the hop is shallow at 8 of them, where a larger cell would probably lower its barrier.", "HSE06": 4.6, "DD-PBE0": 4.3, "HISS": 3.1, "HSE06, relaxed": 4.7}, {"member": "In:Ga:Zn = 1:1:4, cooled at 10 K/ps", "note": "Over 11 of 24 sites, with a standard error of about 0.52. In r²SCAN the defect would probably ionise first at 2 of them, and the hop is shallow at 7 of them, where a larger cell would probably lower its barrier.", "HSE06": 5.2, "DD-PBE0": 4.9, "HISS": 3.8, "HSE06, relaxed": 5.2}], "agreement": {"margin": 1.32, "all methods": {"on_each_member's_sign": {"agree": 5, "disagree": 0}, "on_each_pair's_order": {"agree": 0, "disagree": 0, "too_close_to_tell": 10}}, "DD-PBE0 against HSE06": {"on_each_member's_sign": {"agree": 5, "disagree": 0}, "on_each_pair's_order": {"agree": 0, "disagree": 0, "too_close_to_tell": 10}, "mean_difference": -0.28, "mean_absolute_difference_as_percent_of_the_mean_size": 5.6, "mean_absolute_difference_in_changes_between_members_as_percent_of_their_mean_size": null}, "HISS against HSE06": {"on_each_member's_sign": {"agree": 5, "disagree": 0}, "on_each_pair's_order": {"agree": 0, "disagree": 0, "too_close_to_tell": 10}, "mean_difference": -1.48, "mean_absolute_difference_as_percent_of_the_mean_size": 29.6, "mean_absolute_difference_in_changes_between_members_as_percent_of_their_mean_size": null}, "HSE06, relaxed against HSE06": {"on_each_member's_sign": {"agree": 5, "disagree": 0}, "on_each_pair's_order": {"agree": 0, "disagree": 0, "too_close_to_tell": 10}, "mean_difference": 0.06, "mean_absolute_difference_as_percent_of_the_mean_size": 1.2, "mean_absolute_difference_in_changes_between_members_as_percent_of_their_mean_size": null}}}]}